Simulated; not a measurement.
{"material": "Au in hcp Co at 650 K", "family": "solutes at the grain boundaries of liners, plugs and other chip metals", "design": {"metal": "hcp Co", "solute": "Au", "kelvin": 650}, "subject": "A solute's segregation to high-angle grain boundaries of a metal", "method": "The DFT code: r²SCAN with PAW at 420 eV and Gaussian smearing of 0.2 eV, extrapolated to none, with spin where the host is Co, and a starting spin on solutes that may keep one. One solute lies in a crystal of 96 to 128 atoms, or at one of three high-angle boundaries in a periodic bicrystal of 80 to 112. The learned potential PET-OMat (or PET-MAD, for Ti, and for O and F in Co, Mo and W) picks up to four sites at each, and DFT relaxes them. The boundaries' widths, the harmonic vibrations and the thermal expansion come from such a potential. White and Coghlan's isotherm combines the sites. Each energy is corrected, from DFT's stress, for the strain that the cell would release if the grain could swell or the boundary widen. The boundary's stiffness is the potential's.", "check_against_measurements": {"summary": "No usable free energy of one solute was found measured in any of these metals, so the checks are on others. On fourteen pairs in Cu, Ni, Al, Pt and Nb, the change between two solutes was 0.28 eV off, against 0.46 for predicting no change, and on ten in Fe it was 0.55 against 0.35, mostly since P and S were 1.1 and 0.7 eV too strong, with nearly every large change in the right direction. The measured values were about 0.6 of ours, so the error grows with the strength. Four pairs in hcp metals were checked, which is too few for a verdict. Ca and Y in Mg (−0.37 and −0.25 eV) were near the −0.32 and −0.27 that we derived from single boundaries' profiles (Mouhib 2024, whose own value from the peak is about −0.16, and Robson 2016). Co and Cr in Zr were too strong by 1.2 and 0.5 eV, against tracer diffusion's −0.07 and 0 (Corvalán Moya 2007), and the cause is unchecked. In an as-grown Ru film, which needn't be at equilibrium, one impurity that segregates in our calculation wasn't enriched at the boundaries (Wang and co-workers). Nothing checks the deepest site or the added volume, and the clean boundaries' energies, which the reports print, failed a check against hot metals, by threefold in W and Mo.", "properties": {"free energy of segregation to the boundaries": {"bar": "unchecked", "least_change_taken_as_resolved": "0.7 eV"}}, "failed": {"a clean boundary's energy": "an error in a change of 0.60 in the logarithm, against a bar of 0.30 and 0.50 for predicting no change"}}, "limits": "Three ordered boundaries stand for a polycrystal's. The sites fill independently, so solutes neither attract nor repel one another, beyond their own images 5 to 10 Å away. Whether the solute would dissolve or precipitate isn't tested. A site is set aside if the boundary rebuilds around it and stays so without the solute. In the small cell one grain can slide about 1 Å towards a solute. Such sites are kept, and their number is rough. A solute with no preference comes out near −0.05 eV, since the sites that are counted can make several monolayers. The boundaries in Ti, hcp Co and Au include twins or other boundaries of low energy, since some that are more general rebuild in the potential. r²SCAN in the DFT code gives hcp Co a fault of −75 mJ/m², against a measured 27 (Korner 1983), and magnetises Pd, which is held nonmagnetic here. The causes are unchecked. A solute with spin starts from one state in each cell, and no lower one is sought. In test cells of non-magnetic metals, of which only Cu's had a grain boundary, other starts lowered none by more than 0.13 eV, except Co in Au (0.7 eV). At the twist boundaries of Ti and hcp Co, the k-mesh lacks some of the cell's symmetry along its long axis, which the DFT code may warn of. The effect wasn't measured.", "values": [{"property": "volume that one dissolved atom adds", "value": 7.793, "unit": "Å³"}, {"property": "free energy of segregation to the boundaries", "value": -0.318, "unit": "eV"}, {"property": "segregation energy at the deepest site that was calculated", "value": -0.423, "unit": "eV"}], "free_energy_of_segregation_eV_by_kelvin": {"400": -0.331, "500": -0.325, "600": -0.32, "700": -0.316, "800": -0.313, "900": -0.312}, "report": "Co is hcp here, with a = 2.471 Å, c = 4.017 Å and a bulk modulus of 233 GPa, and is ferromagnetic, with 1.88 µB an atom.\nIn the grain, Au (in place of one Co, 12 neighbours at 2.54 Å and the next at 3.50) changes the volume by +7.79 Å³, or +73% of one Co atom's. The learned potential PET-OMat relaxed that cell, and r²SCAN relaxed it further.\nThe energy to move one Au from the grain to each site, without vibrations, so that a negative one attracts it. The learned potential PET-OMat picked and first relaxed these sites, and r²SCAN in the DFT code relaxed them further wherever its forces asked for that. A site's number names a place in that clean boundary, and is the same for every solute in this metal. Its count can take in other sites that are nearly alike.\n  (11-22) twin, clean 0.46 J/m² at 0 K:\n    -0.38 eV, counted as 9.9 sites/nm² (in place of one Co, 0.0 Å from site 3, with like sites only 2.48 Å apart, 12 neighbours at 2.57–2.60 Å and the next at 3.41)\n    -0.32 eV, counted as 19.8 sites/nm² (in place of one Co, 0.3 Å from site 1, with like sites only 2.31 Å apart, 12 neighbours at 2.46–2.93 Å and the next at 3.28)\n    -0.09 eV, counted as 19.8 sites/nm² (in place of one Co, 0.0 Å from site 2, with like sites only 2.46 Å apart, 12 neighbours at 2.52–2.59 Å and the next at 3.43)\n    Sites set aside, since the metal stayed rebuilt in the potential once the solute was gone: 2.\n  (10-13) twin, clean 0.31 J/m² at 0 K:\n    -0.42 eV, counted as 5.3 sites/nm² (in place of one Co, 0.0 Å from site 4, with like sites only 2.47 Å apart, 12 neighbours at 2.55–2.62 Å and the next at 3.49)\n    -0.09 eV, counted as 16.0 sites/nm² (in place of one Co, 0.0 Å from site 7, with like sites only 2.45 Å apart, 12 neighbours at 2.50–2.61 Å and the next at 3.43)\n    +0.06 eV, counted as 10.7 sites/nm² (in place of one Co, 0.1 Å from site 1, with like sites only 2.33 Å apart, 11 neighbours at 2.46–2.56 Å and the next at 3.34)\n  Σ7(0001) twist, clean 0.39 J/m² at 0 K:\n    +0.06 eV, counted as 16.2 sites/nm² (in place of one Co, 0.2 Å from site 1, with like sites only 2.26 Å apart, 10 neighbours at 2.41–2.60 Å and the next at 2.91)\n    +0.18 eV, counted as 16.2 sites/nm² (in place of one Co, 0.2 Å from site 2, with like sites only 2.35 Å apart, 13 neighbours at 2.43–3.13 Å and the next at 3.47)\n    +0.22 eV, counted as 5.4 sites/nm² (in place of one Co, 0.1 Å from site 3, 12 neighbours at 2.50–2.56 Å and the next at 3.51)\n    Sites set aside, since the metal stayed rebuilt in the potential once the solute was gone: 1.\nTo the three boundaries together, at 650 K and a quarter of a monolayer, the free energy of segregation is -0.32 eV. It would be -0.32 without the vibrations and thermal expansion, which are the learned potential's, on the structures that it relaxed.\nThe isotherm gives every solute a lone atom's energy, even on neighbouring sites. If only every second one could fill where like sites are marked as close, and no site but those listed, the free energy would be -0.26 eV.", "cells": [{"cell": "clean grain", "dft_version": "0.2.0", "k_mesh": [7, 7, 5], "energy_eV": -492626.2541884353, "stress_GPa": [[-0.0817, 0.0, -0.0], [0.0, -0.0817, -0.0], [-0.0, -0.0, -0.3744]], "total_site_moment_bohr_magnetons": 180.86, "start_made_by": "the ideal lattice", "start_angstrom": {"symbols": ["Co", "Co", "Co", "Co", "Co", "Co", "Co", "Co", "Co", "Co", "Co", "Co", "Co", "Co", "Co", "Co", "Co", "Co", "Co", "Co", "Co", "Co", "Co", "Co", "Co", "Co", "Co", "Co", "Co", "Co", "Co", "Co", "Co", "Co", "Co", "Co", "Co", "Co", "Co", "Co", "Co", "Co", "Co", "Co", "Co", "Co", "Co", "Co", "Co", "Co", "Co", "Co", "Co", "Co", "Co", "Co", "Co", "Co", "Co", "Co", "Co", "Co", "Co", "Co", "Co", "Co", "Co", "Co", "Co", "Co", "Co", "Co", "Co", "Co", "Co", "Co", "Co", "Co", "Co", "Co", "Co", "Co", "Co", "Co", "Co", "Co", "Co", "Co", "Co", "Co", "Co", "Co", "Co", "Co", "Co", "Co"], "cell": [[9.8848, 0.0, 0.0], [-4.9424, 8.560488, 0.0], [0.0, 0.0, 12.0507]], "positions": [[0.0, 0.0, 0.0], [0.0, 1.426748, 2.00845], [0.0, 0.0, 4.0169], [0.0, 1.426748, 6.02535], [0.0, 0.0, 8.0338], [0.0, 1.426748, 10.04225], [-1.2356, 2.140122, 0.0], [-1.2356, 3.56687, 2.00845], [-1.2356, 2.140122, 4.0169], [-1.2356, 3.56687, 6.02535], [-1.2356, 2.140122, 8.0338], [-1.2356, 3.56687, 10.04225], [-2.4712, 4.280244, 0.0], [-2.4712, 5.706992, 2.00845], [-2.4712, 4.280244, 4.0169], [-2.4712, 5.706992, 6.02535], [-2.4712, 4.280244, 8.0338], [-2.4712, 5.706992, 10.04225], [-3.7068, 6.420366, 0.0], [-3.7068, 7.847114, 2.00845], [-3.7068, 6.420366, 4.0169], [-3.7068, 7.847114, 6.02535], [-3.7068, 6.420366, 8.0338], [-3.7068, 7.847114, 10.04225], [2.4712, 0.0, 0.0], [2.4712, 1.426748, 2.00845], [2.4712, 0.0, 4.0169], [2.4712, 1.426748, 6.02535], [2.4712, 0.0, 8.0338], [2.4712, 1.426748, 10.04225], [1.2356, 2.140122, 0.0], [1.2356, 3.56687, 2.00845], [1.2356, 2.140122, 4.0169], [1.2356, 3.56687, 6.02535], [1.2356, 2.140122, 8.0338], [1.2356, 3.56687, 10.04225], [0.0, 4.280244, 0.0], [0.0, 5.706992, 2.00845], [0.0, 4.280244, 4.0169], [0.0, 5.706992, 6.02535], [0.0, 4.280244, 8.0338], [0.0, 5.706992, 10.04225], [-1.2356, 6.420366, 0.0], [-1.2356, 7.847114, 2.00845], [-1.2356, 6.420366, 4.0169], [-1.2356, 7.847114, 6.02535], [-1.2356, 6.420366, 8.0338], [-1.2356, 7.847114, 10.04225], [4.9424, 0.0, 0.0], [4.9424, 1.426748, 2.00845], [4.9424, 0.0, 4.0169], [4.9424, 1.426748, 6.02535], [4.9424, 0.0, 8.0338], [4.9424, 1.426748, 10.04225], [3.7068, 2.140122, 0.0], [3.7068, 3.56687, 2.00845], [3.7068, 2.140122, 4.0169], [3.7068, 3.56687, 6.02535], [3.7068, 2.140122, 8.0338], [3.7068, 3.56687, 10.04225], [2.4712, 4.280244, 0.0], [2.4712, 5.706992, 2.00845], [2.4712, 4.280244, 4.0169], [2.4712, 5.706992, 6.02535], [2.4712, 4.280244, 8.0338], [2.4712, 5.706992, 10.04225], [1.2356, 6.420366, 0.0], [1.2356, 7.847114, 2.00845], [1.2356, 6.420366, 4.0169], [1.2356, 7.847114, 6.02535], [1.2356, 6.420366, 8.0338], [1.2356, 7.847114, 10.04225], [7.4136, 0.0, 0.0], [7.4136, 1.426748, 2.00845], [7.4136, 0.0, 4.0169], [7.4136, 1.426748, 6.02535], [7.4136, 0.0, 8.0338], [7.4136, 1.426748, 10.04225], [6.178, 2.140122, 0.0], [6.178, 3.56687, 2.00845], [6.178, 2.140122, 4.0169], [6.178, 3.56687, 6.02535], [6.178, 2.140122, 8.0338], [6.178, 3.56687, 10.04225], [4.9424, 4.280244, 0.0], [4.9424, 5.706992, 2.00845], [4.9424, 4.280244, 4.0169], [4.9424, 5.706992, 6.02535], [4.9424, 4.280244, 8.0338], [4.9424, 5.706992, 10.04225], [3.7068, 6.420366, 0.0], [3.7068, 7.847114, 2.00845], [3.7068, 6.420366, 4.0169], [3.7068, 7.847114, 6.02535], [3.7068, 6.420366, 8.0338], [3.7068, 7.847114, 10.04225]]}, "relaxed_by_dft_angstrom": {"symbols": ["Co", "Co", "Co", "Co", "Co", "Co", "Co", "Co", "Co", "Co", "Co", "Co", "Co", "Co", "Co", "Co", "Co", "Co", "Co", "Co", "Co", "Co", "Co", "Co", "Co", "Co", "Co", "Co", "Co", "Co", "Co", "Co", "Co", "Co", "Co", "Co", "Co", "Co", "Co", "Co", "Co", "Co", "Co", "Co", "Co", "Co", "Co", "Co", "Co", "Co", "Co", "Co", "Co", "Co", "Co", "Co", "Co", "Co", "Co", "Co", "Co", "Co", "Co", "Co", "Co", "Co", "Co", "Co", "Co", "Co", "Co", "Co", "Co", "Co", "Co", "Co", "Co", "Co", "Co", "Co", "Co", "Co", "Co", "Co", "Co", "Co", "Co", "Co", "Co", "Co", "Co", "Co", "Co", "Co", "Co", "Co"], "cell": [[9.8848, 0.0, 0.0], [-4.9424, 8.560488, 0.0], [0.0, 0.0, 12.0507]], "positions": [[-0.0, 0.0, -0.0], [-0.0, 1.426748, 2.00845], [-0.0, 0.0, 4.0169], [-0.0, 1.426748, 6.02535], [-0.0, 0.0, 8.0338], [-0.0, 1.426748, 10.04225], [-1.2356, 2.140122, -0.0], [-1.2356, 3.56687, 2.00845], [-1.2356, 2.140122, 4.0169], [-1.2356, 3.56687, 6.02535], [-1.2356, 2.140122, 8.0338], [-1.2356, 3.56687, 10.04225], [-2.4712, 4.280244, -0.0], [-2.4712, 5.706992, 2.00845], [-2.4712, 4.280244, 4.0169], [-2.4712, 5.706992, 6.02535], [-2.4712, 4.280244, 8.0338], [-2.4712, 5.706992, 10.04225], [-3.7068, 6.420366, -0.0], [-3.7068, 7.847114, 2.00845], [-3.7068, 6.420366, 4.0169], [-3.7068, 7.847114, 6.02535], [-3.7068, 6.420366, 8.0338], [-3.7068, 7.847114, 10.04225], [2.4712, 0.0, -0.0], [2.4712, 1.426748, 2.00845], [2.4712, 0.0, 4.0169], [2.4712, 1.426748, 6.02535], [2.4712, 0.0, 8.0338], [2.4712, 1.426748, 10.04225], [1.2356, 2.140122, -0.0], [1.2356, 3.56687, 2.00845], [1.2356, 2.140122, 4.0169], [1.2356, 3.56687, 6.02535], [1.2356, 2.140122, 8.0338], [1.2356, 3.56687, 10.04225], [-0.0, 4.280244, -0.0], [-0.0, 5.706992, 2.00845], [-0.0, 4.280244, 4.0169], [-0.0, 5.706992, 6.02535], [-0.0, 4.280244, 8.0338], [-0.0, 5.706992, 10.04225], [-1.2356, 6.420366, -0.0], [-1.2356, 7.847114, 2.00845], [-1.2356, 6.420366, 4.0169], [-1.2356, 7.847114, 6.02535], [-1.2356, 6.420366, 8.0338], [-1.2356, 7.847114, 10.04225], [4.9424, 0.0, -0.0], [4.9424, 1.426748, 2.00845], [4.9424, 0.0, 4.0169], [4.9424, 1.426748, 6.02535], [4.9424, 0.0, 8.0338], [4.9424, 1.426748, 10.04225], [3.7068, 2.140122, -0.0], [3.7068, 3.56687, 2.00845], [3.7068, 2.140122, 4.0169], [3.7068, 3.56687, 6.02535], [3.7068, 2.140122, 8.0338], [3.7068, 3.56687, 10.04225], [2.4712, 4.280244, -0.0], [2.4712, 5.706992, 2.00845], [2.4712, 4.280244, 4.0169], [2.4712, 5.706992, 6.02535], [2.4712, 4.280244, 8.0338], [2.4712, 5.706992, 10.04225], [1.2356, 6.420366, -0.0], [1.2356, 7.847114, 2.00845], [1.2356, 6.420366, 4.0169], [1.2356, 7.847114, 6.02535], [1.2356, 6.420366, 8.0338], [1.2356, 7.847114, 10.04225], [7.4136, 0.0, -0.0], [7.4136, 1.426748, 2.00845], [7.4136, 0.0, 4.0169], [7.4136, 1.426748, 6.02535], [7.4136, 0.0, 8.0338], [7.4136, 1.426748, 10.04225], [6.178, 2.140122, -0.0], [6.178, 3.56687, 2.00845], [6.178, 2.140122, 4.0169], [6.178, 3.56687, 6.02535], [6.178, 2.140122, 8.0338], [6.178, 3.56687, 10.04225], [4.9424, 4.280244, -0.0], [4.9424, 5.706992, 2.00845], [4.9424, 4.280244, 4.0169], [4.9424, 5.706992, 6.02535], [4.9424, 4.280244, 8.0338], [4.9424, 5.706992, 10.04225], [3.7068, 6.420366, -0.0], [3.7068, 7.847114, 2.00845], [3.7068, 6.420366, 4.0169], [3.7068, 7.847114, 6.02535], [3.7068, 6.420366, 8.0338], [3.7068, 7.847114, 10.04225]]}}, {"cell": "grain with one Au", "site": "in place of one Co, 12 neighbours at 2.54 Å and the next at 3.50", "energy_from_the_grain_eV": 0.0, "dft_version": "0.2.0", "k_mesh": [7, 7, 5], "energy_eV": -500657.2810437055, "stress_GPa": [[-1.9739, -0.0, -0.0], [-0.0, -1.9739, -0.0], [-0.0, -0.0, -1.9228]], "total_site_moment_bohr_magnetons": 179.23, "start_made_by": "relaxation in the learned potential PET-OMat", "start_angstrom": {"symbols": ["Au", "Co", "Co", "Co", "Co", "Co", "Co", "Co", "Co", "Co", "Co", "Co", "Co", "Co", "Co", "Co", "Co", "Co", "Co", "Co", "Co", "Co", "Co", "Co", "Co", "Co", "Co", "Co", "Co", "Co", "Co", "Co", "Co", "Co", "Co", "Co", "Co", "Co", "Co", "Co", "Co", "Co", "Co", "Co", "Co", "Co", "Co", "Co", "Co", "Co", "Co", "Co", "Co", "Co", "Co", "Co", "Co", "Co", "Co", "Co", "Co", "Co", "Co", "Co", "Co", "Co", "Co", "Co", "Co", "Co", "Co", "Co", "Co", "Co", "Co", "Co", "Co", "Co", "Co", "Co", "Co", "Co", "Co", "Co", "Co", "Co", "Co", "Co", "Co", "Co", "Co", "Co", "Co", "Co", "Co", "Co"], "cell": [[9.8848, 0.0, 0.0], [-4.9424, 8.560488, 0.0], [0.0, 0.0, 12.0507]], "positions": [[0.000944, 0.003896, 0.004883], [0.000944, 1.47097, 2.088932], [0.000944, 0.003896, 4.046321], [0.000944, 1.435757, 6.030233], [0.000944, 0.003896, 8.014145], [0.000944, 1.47097, 9.971534], [-1.262098, 2.207211, 0.004883], [-1.23633, 3.578749, 2.022216], [-1.241539, 2.149117, 4.032851], [-1.234322, 3.574677, 6.030233], [-1.241539, 2.149117, 8.027615], [-1.23633, 3.578749, 10.03825], [-2.468755, 4.285007, 0.004883], [-2.46418, 5.705447, 2.022216], [-2.471806, 4.283246, 4.026683], [-2.466702, 5.709223, 6.030233], [-2.471806, 4.283246, 8.033783], [-2.46418, 5.705447, 10.03825], [-3.66485, 6.3689, 0.004883], [-3.670933, 7.830848, 2.088932], [-3.704882, 6.415752, 4.032851], [-3.701428, 7.848454, 6.030233], [-3.704882, 6.415752, 8.027615], [-3.670933, 7.830848, 9.971534], [2.540592, -0.003935, 0.004883], [2.475149, 1.432379, 2.013859], [2.480001, 0.007308, 4.032851], [2.475035, 1.432313, 6.030233], [2.480001, 0.007308, 8.027615], [2.475149, 1.432379, 10.046607], [1.263986, 2.207211, 0.004883], [1.238218, 3.578749, 2.022216], [1.243427, 2.149117, 4.032851], [1.23621, 3.574677, 6.030233], [1.243427, 2.149117, 8.027615], [1.238218, 3.578749, 10.03825], [0.000944, 4.292903, 0.004883], [0.000944, 5.710888, 2.018028], [0.000944, 4.285058, 4.025636], [0.000944, 5.710888, 6.030233], [0.000944, 4.285058, 8.03483], [0.000944, 5.710888, 10.042438], [-1.227068, 6.419881, 0.004883], [-1.226906, 7.848469, 2.022216], [-1.233862, 6.423804, 4.025636], [-1.231437, 7.848766, 6.030233], [-1.233862, 6.423804, 8.03483], [-1.226906, 7.848469, 10.03825], [4.943344, 0.002163, 0.004883], [4.943344, 1.429605, 2.014837], [4.943344, 0.005686, 4.026683], [4.943344, 1.431543, 6.030233], [4.943344, 0.005686, 8.033783], [4.943344, 1.429605, 10.045629], [3.713612, 2.147406, 0.004883], [3.706844, 3.571286, 2.014837], [3.709314, 2.144925, 4.020457], [3.708522, 3.570317, 6.030233], [3.709314, 2.144925, 8.040009], [3.706844, 3.571286, 10.045629], [2.470643, 4.285007, 0.004883], [2.466068, 5.705447, 2.022216], [2.473694, 4.283246, 4.026683], [2.468591, 5.709223, 6.030233], [2.473694, 4.283246, 8.033783], [2.466068, 5.705447, 10.03825], [1.228956, 6.419881, 0.004883], [1.228794, 7.848469, 2.022216], [1.23575, 6.423804, 4.025636], [1.233325, 7.848766, 6.030233], [1.23575, 6.423804, 8.03483], [1.228794, 7.848469, 10.03825], [7.346096, -0.003935, 0.004883], [7.411539, 1.432379, 2.013859], [7.406687, 0.007308, 4.032851], [7.411653, 1.432313, 6.030233], [7.406687, 0.007308, 8.027615], [7.411539, 1.432379, 10.046607], [6.173076, 2.147406, 0.004883], [6.179845, 3.571286, 2.014837], [6.177374, 2.144925, 4.020457], [6.178166, 3.570317, 6.030233], [6.177374, 2.144925, 8.040009], [6.179845, 3.571286, 10.045629], [4.943344, 4.277365, 0.004883], [4.943344, 5.707419, 2.013859], [4.943344, 4.282328, 4.020457], [4.943344, 5.70755, 6.030233], [4.943344, 4.282328, 8.040009], [4.943344, 5.707419, 10.046607], [3.666738, 6.3689, 0.004883], [3.672821, 7.830848, 2.088932], [3.70677, 6.415752, 4.032851], [3.703316, 7.848454, 6.030233], [3.70677, 6.415752, 8.027615], [3.672821, 7.830848, 9.971534]]}, "relaxed_by_dft_angstrom": {"symbols": ["Au", "Co", "Co", "Co", "Co", "Co", "Co", "Co", "Co", "Co", "Co", "Co", "Co", "Co", "Co", "Co", "Co", "Co", "Co", "Co", "Co", "Co", "Co", "Co", "Co", "Co", "Co", "Co", "Co", "Co", "Co", "Co", "Co", "Co", "Co", "Co", "Co", "Co", "Co", "Co", "Co", "Co", "Co", "Co", "Co", "Co", "Co", "Co", "Co", "Co", "Co", "Co", "Co", "Co", "Co", "Co", "Co", "Co", "Co", "Co", "Co", "Co", "Co", "Co", "Co", "Co", "Co", "Co", "Co", "Co", "Co", "Co", "Co", "Co", "Co", "Co", "Co", "Co", "Co", "Co", "Co", "Co", "Co", "Co", "Co", "Co", "Co", "Co", "Co", "Co", "Co", "Co", "Co", "Co", "Co", "Co"], "cell": [[9.8848, 0.0, 0.0], [-4.9424, 8.560488, 0.0], [0.0, 0.0, 12.0507]], "positions": [[0.000944, 0.003896, 0.004883], [0.000944, 1.474072, 2.077508], [0.000944, 0.003896, 4.058395], [0.000944, 1.438734, 6.030233], [0.000944, 0.003896, 8.002071], [0.000944, 1.474072, 9.982958], [-1.256473, 2.209559, 0.004883], [-1.237492, 3.581686, 2.020553], [-1.243367, 2.146505, 4.023785], [-1.23454, 3.575244, 6.030233], [-1.243367, 2.146505, 8.036681], [-1.237492, 3.581686, 10.039913], [-2.474029, 4.281962, 0.004883], [-2.462218, 5.702972, 2.020553], [-2.471529, 4.283406, 4.02551], [-2.46632, 5.70875, 6.030233], [-2.471529, 4.283406, 8.034956], [-2.462218, 5.702972, 10.039913], [-3.660005, 6.372599, 0.004883], [-3.668247, 7.829297, 2.077508], [-3.708058, 6.415475, 4.023785], [-3.69885, 7.846965, 6.030233], [-3.708058, 6.415475, 8.036681], [-3.668247, 7.829297, 9.982958], [2.539812, -0.00998, 0.004883], [2.479648, 1.434977, 2.016774], [2.478653, 0.010197, 4.023785], [2.473884, 1.431649, 6.030233], [2.478653, 0.010197, 8.036681], [2.479648, 1.434977, 10.043692], [1.258361, 2.209559, 0.004883], [1.23938, 3.581686, 2.020553], [1.245255, 2.146505, 4.023785], [1.236428, 3.575244, 6.030233], [1.245255, 2.146505, 8.036681], [1.23938, 3.581686, 10.039913], [0.000944, 4.301105, 0.004883], [0.000944, 5.710888, 2.023995], [0.000944, 4.283627, 4.029375], [0.000944, 5.710888, 6.030233], [0.000944, 4.283627, 8.031091], [0.000944, 5.710888, 10.036471], [-1.219964, 6.41578, 0.004883], [-1.223781, 7.848007, 2.020553], [-1.235101, 6.424519, 4.029375], [-1.230836, 7.848671, 6.030233], [-1.235101, 6.424519, 8.031091], [-1.223781, 7.848007, 10.039913], [4.943344, 0.008253, 0.004883], [4.943344, 1.430857, 2.013207], [4.943344, 0.005366, 4.02551], [4.943344, 1.430726, 6.030233], [4.943344, 0.005366, 8.034956], [4.943344, 1.430857, 10.047259], [3.715813, 2.148677, 0.004883], [3.707928, 3.57066, 2.013207], [3.710733, 2.145744, 4.021441], [3.707814, 3.570726, 6.030233], [3.710733, 2.145744, 8.039025], [3.707928, 3.57066, 10.047259], [2.475917, 4.281962, 0.004883], [2.464106, 5.702972, 2.020553], [2.473417, 4.283406, 4.02551], [2.468208, 5.70875, 6.030233], [2.473417, 4.283406, 8.034956], [2.464106, 5.702972, 10.039913], [1.221853, 6.41578, 0.004883], [1.22567, 7.848007, 2.020553], [1.236989, 6.424519, 4.029375], [1.232724, 7.848671, 6.030233], [1.236989, 6.424519, 8.031091], [1.22567, 7.848007, 10.039913], [7.346876, -0.00998, 0.004883], [7.40704, 1.434977, 2.016774], [7.408035, 0.010197, 4.023785], [7.412804, 1.431649, 6.030233], [7.408035, 0.010197, 8.036681], [7.40704, 1.434977, 10.043692], [6.170875, 2.148677, 0.004883], [6.17876, 3.57066, 2.013207], [6.175955, 2.145744, 4.021441], [6.178874, 3.570726, 6.030233], [6.175955, 2.145744, 8.039025], [6.17876, 3.57066, 10.047259], [4.943344, 4.274823, 0.004883], [4.943344, 5.702224, 2.016774], [4.943344, 4.280689, 4.021441], [4.943344, 5.70888, 6.030233], [4.943344, 4.280689, 8.039025], [4.943344, 5.702224, 10.043692], [3.661893, 6.372599, 0.004883], [3.670135, 7.829297, 2.077508], [3.709946, 6.415475, 4.023785], [3.700738, 7.846965, 6.030233], [3.709946, 6.415475, 8.036681], [3.670135, 7.829297, 9.982958]]}}, {"cell": "clean (11-22) twin boundary", "dft_version": "0.2.0", "k_mesh": [5, 5, 2], "energy_eV": -410519.5424346271, "stress_GPa": [[1.3604, -0.0, -0.0], [-0.0, 0.4799, -0.1752], [-0.0, -0.1752, 0.0908]], "total_site_moment_bohr_magnetons": 152.52, "start_made_by": "relaxation in the learned potential PET-OMat", "start_angstrom": {"symbols": ["Co", "Co", "Co", "Co", "Co", "Co", "Co", "Co", "Co", "Co", "Co", "Co", "Co", "Co", "Co", "Co", "Co", "Co", "Co", "Co", "Co", "Co", "Co", "Co", "Co", "Co", "Co", "Co", "Co", "Co", "Co", "Co", "Co", "Co", "Co", "Co", "Co", "Co", "Co", "Co", "Co", "Co", "Co", "Co", "Co", "Co", "Co", "Co", "Co", "Co", "Co", "Co", "Co", "Co", "Co", "Co", "Co", "Co", "Co", "Co", "Co", "Co", "Co", "Co", "Co", "Co", "Co", "Co", "Co", "Co", "Co", "Co", "Co", "Co", "Co", "Co", "Co", "Co", "Co", "Co"], "cell": [[4.280244, 4.716176, -0.0], [-4.280244, 4.716176, -0.0], [0.0, 0.786029, 21.322806]], "positions": [[0.723944, 2.575243, 16.57412], [1.429356, 4.933331, 16.57412], [-1.423323, 6.639956, 17.659697], [-0.703622, 8.998044, 17.659697], [-3.556902, 5.983425, 18.693677], [1.429957, 3.625337, 18.693677], [2.86173, 5.321001, 19.757704], [-0.70843, 7.679089, 19.757704], [0.722395, 4.665199, 20.803039], [-2.849339, 7.023287, 20.803039], [2.862517, 3.218918, 0.538792], [-0.709217, 5.577006, 0.538792], [0.721608, 2.563116, 1.584127], [-2.848552, 4.921204, 1.584127], [-1.41678, 6.616868, 2.648154], [3.570079, 4.25878, 2.648154], [0.716799, 1.244161, 3.682134], [1.4365, 3.602249, 3.682134], [-1.416178, 5.308874, 4.767712], [-0.710766, 7.666962, 4.767712], [3.580911, 5.60091, 15.579038], [-1.427612, 7.958998, 15.579038], [0.703545, 3.863299, 14.423604], [-2.830489, 6.221387, 14.423604], [-1.425213, 7.945922, 13.262714], [-0.701731, 5.587834, 13.262714], [0.724181, 2.568097, 12.275909], [1.429119, 4.926185, 12.275909], [-1.421159, 6.626844, 11.177672], [-0.705785, 8.984932, 11.177672], [0.718963, 1.257273, 10.164159], [1.434337, 3.615361, 10.164159], [-1.415941, 5.31602, 9.065922], [-0.711003, 7.674108, 9.065922], [0.714909, 4.65437, 8.079118], [1.438391, 2.296283, 8.079118], [2.843667, 4.020818, 6.918227], [-0.690367, 6.378906, 6.918227], [1.440789, 2.283207, 5.762793], [-3.567734, 4.641295, 5.762793], [0.723944, 7.291419, 16.57412], [-2.850888, 4.933331, 16.57412], [2.856921, 6.639956, 17.659697], [-0.703622, 4.281868, 17.659697], [0.723342, 5.983425, 18.693677], [1.429957, 8.341513, 18.693677], [-1.418514, 5.321001, 19.757704], [-0.70843, 2.962913, 19.757704], [0.722395, 9.381375, 20.803039], [1.430905, 7.023287, 20.803039], [-1.417727, 3.218918, 0.538792], [-0.709217, 0.86083, 0.538792], [0.721608, 7.279292, 1.584127], [1.431692, 4.921204, 1.584127], [-1.41678, 1.900692, 2.648154], [-0.710165, 4.25878, 2.648154], [0.716799, 5.960337, 3.682134], [-2.843743, 3.602249, 3.682134], [2.864065, 5.308874, 4.767712], [-0.710766, 2.950786, 4.767712], [-0.699333, 5.60091, 15.579038], [-1.427612, 3.242822, 15.579038], [0.703545, 8.579475, 14.423604], [1.449755, 6.221387, 14.423604], [-1.425213, 3.229747, 13.262714], [3.578513, 5.587834, 13.262714], [0.724181, 7.284273, 12.275909], [-2.851125, 4.926185, 12.275909], [2.859085, 6.626844, 11.177672], [-0.705785, 4.268756, 11.177672], [0.718963, 5.973449, 10.164159], [-2.845907, 3.615361, 10.164159], [2.864303, 5.31602, 9.065922], [-0.711003, 2.957932, 9.065922], [-3.565335, 4.65437, 8.079118], [1.438391, 7.012458, 8.079118], [-1.436577, 4.020818, 6.918227], [-0.690367, 1.66273, 6.918227], [1.440789, 6.999383, 5.762793], [0.71251, 4.641295, 5.762793]]}, "relaxed_by_dft_angstrom": {"symbols": ["Co", "Co", "Co", "Co", "Co", "Co", "Co", "Co", "Co", "Co", "Co", "Co", "Co", "Co", "Co", "Co", "Co", "Co", "Co", "Co", "Co", "Co", "Co", "Co", "Co", "Co", "Co", "Co", "Co", "Co", "Co", "Co", "Co", "Co", "Co", "Co", "Co", "Co", "Co", "Co", "Co", "Co", "Co", "Co", "Co", "Co", "Co", "Co", "Co", "Co", "Co", "Co", "Co", "Co", "Co", "Co", "Co", "Co", "Co", "Co", "Co", "Co", "Co", "Co", "Co", "Co", "Co", "Co", "Co", "Co", "Co", "Co", "Co", "Co", "Co", "Co", "Co", "Co", "Co", "Co"], "cell": [[4.280244, 4.716176, 0.0], [-4.280244, 4.716176, 0.0], [0.0, 0.786029, 21.322806]], "positions": [[0.732962, 2.529974, 16.562484], [1.420337, 4.888062, 16.562484], [-1.426936, 6.599823, 17.658093], [-0.700009, 8.957911, 17.658093], [-3.56011, 5.962594, 18.68955], [1.433165, 3.604506, 18.68955], [2.861705, 5.31477, 19.758347], [-0.708406, 7.672858, 19.758347], [0.724321, 4.660887, 20.80102], [-2.851266, 7.018975, 20.80102], [2.864443, 3.22323, 0.540811], [-0.711144, 5.581318, 0.540811], [0.721583, 2.569347, 1.583484], [-2.848528, 4.927435, 1.583484], [-1.419988, 6.637699, 2.652281], [3.573287, 4.279611, 2.652281], [0.713186, 1.284294, 3.683738], [1.440113, 3.642382, 3.683738], [-1.40716, 5.354143, 4.779347], [-0.719785, 7.712231, 4.779347], [3.563577, 5.572901, 15.574572], [-1.410278, 7.930989, 15.574572], [0.697778, 3.814383, 14.421093], [-2.824722, 6.172471, 14.421093], [-1.410593, 7.943969, 13.262418], [-0.716351, 5.585881, 13.262418], [0.733114, 2.537089, 12.284213], [1.420186, 4.895177, 12.284213], [-1.429402, 6.611504, 11.176826], [-0.697543, 8.969592, 11.176826], [0.71072, 1.272613, 10.165005], [1.442579, 3.630701, 10.165005], [-1.407008, 5.347028, 9.057618], [-0.719936, 7.705116, 9.057618], [0.729529, 4.656324, 8.079413], [1.423771, 2.298236, 8.079413], [2.8379, 4.069734, 6.920738], [-0.6846, 6.427822, 6.920738], [1.423455, 2.311216, 5.76726], [-3.5504, 4.669304, 5.76726], [0.732962, 7.24615, 16.562484], [-2.859907, 4.888062, 16.562484], [2.853308, 6.599823, 17.658093], [-0.700009, 4.241735, 17.658093], [0.720134, 5.962594, 18.68955], [1.433165, 8.320682, 18.68955], [-1.418539, 5.31477, 19.758347], [-0.708406, 2.956682, 19.758347], [0.724321, 9.377063, 20.80102], [1.428978, 7.018975, 20.80102], [-1.415801, 3.22323, 0.540811], [-0.711144, 0.865142, 0.540811], [0.721583, 7.285523, 1.583484], [1.431716, 4.927435, 1.583484], [-1.419988, 1.921523, 2.652281], [-0.706957, 4.279611, 2.652281], [0.713186, 6.00047, 3.683738], [-2.840131, 3.642382, 3.683738], [2.873084, 5.354143, 4.779347], [-0.719785, 2.996055, 4.779347], [-0.716667, 5.572901, 15.574572], [-1.410278, 3.214813, 15.574572], [0.697778, 8.530559, 14.421093], [1.455522, 6.172471, 14.421093], [-1.410593, 3.227793, 13.262418], [3.563893, 5.585881, 13.262418], [0.733114, 7.253265, 12.284213], [-2.860058, 4.895177, 12.284213], [2.850842, 6.611504, 11.176826], [-0.697543, 4.253416, 11.176826], [0.71072, 5.988789, 10.165005], [-2.837665, 3.630701, 10.165005], [2.873236, 5.347028, 9.057618], [-0.719936, 2.98894, 9.057618], [-3.550715, 4.656324, 8.079413], [1.423771, 7.014412, 8.079413], [-1.442344, 4.069734, 6.920738], [-0.6846, 1.711646, 6.920738], [1.423455, 7.027392, 5.76726], [0.729844, 4.669304, 5.76726]]}}, {"cell": "(11-22) twin boundary with one Au", "site": "in place of one Co, 0.0 Å from site 3, with like sites only 2.48 Å apart, 12 neighbours at 2.57–2.60 Å and the next at 3.41", "energy_from_the_grain_eV": -0.383, "dft_version": "0.2.0", "k_mesh": [5, 5, 2], "energy_eV": -418550.9579200746, "stress_GPa": [[-0.7463, -0.1892, -0.0075], [-0.1892, -1.2701, -0.0228], [-0.0075, -0.0228, -1.91]], "total_site_moment_bohr_magnetons": 150.6, "start_made_by": "relaxation in the learned potential PET-OMat", "start_angstrom": {"symbols": ["Co", "Co", "Co", "Co", "Co", "Co", "Co", "Co", "Co", "Co", "Co", "Co", "Co", "Co", "Co", "Co", "Co", "Co", "Co", "Co", "Co", "Co", "Co", "Co", "Co", "Co", "Co", "Co", "Co", "Co", "Co", "Co", "Co", "Co", "Co", "Co", "Co", "Co", "Co", "Co", "Co", "Co", "Co", "Co", "Co", "Co", "Co", "Co", "Co", "Co", "Co", "Co", "Co", "Co", "Co", "Co", "Co", "Co", "Co", "Co", "Co", "Co", "Co", "Au", "Co", "Co", "Co", "Co", "Co", "Co", "Co", "Co", "Co", "Co", "Co", "Co", "Co", "Co", "Co", "Co"], "cell": [[4.280244, 4.716176, 0.0], [-4.280244, 4.716176, 0.0], [0.0, 0.786029, 21.322806]], "positions": [[0.75196, 2.53205, 16.602686], [1.421428, 4.861006, 16.647148], [-1.422928, 6.601216, 17.693445], [-0.7014, 8.958679, 17.697317], [-3.560168, 5.962942, 18.725036], [1.437498, 3.60006, 18.731835], [2.862115, 5.316089, 19.788236], [-0.705211, 7.67296, 19.78866], [0.723681, 4.65833, 20.828051], [-2.848743, 7.015219, 20.829746], [2.863761, 3.22092, 0.560672], [-0.707968, 5.579779, 0.561309], [0.720513, 2.567247, 1.599246], [-2.845684, 4.9256, 1.598128], [-1.420619, 6.635241, 2.662337], [3.575782, 4.277306, 2.661591], [0.712329, 1.280688, 3.688558], [1.443232, 3.639417, 3.687605], [-1.406944, 5.35162, 4.779322], [-0.717378, 7.710463, 4.778423], [3.642434, 5.562016, 15.622744], [-1.401398, 7.941264, 15.588011], [0.649317, 3.714546, 14.425965], [-2.801294, 6.177424, 14.426135], [-1.402096, 7.963932, 13.260887], [-0.753044, 5.578148, 13.22885], [0.752348, 2.547211, 12.254454], [1.422167, 4.875273, 12.20911], [-1.425361, 6.62232, 11.152269], [-0.697912, 8.979182, 11.148104], [0.710963, 1.282243, 10.140303], [1.447114, 3.634359, 10.132663], [-1.40514, 5.358287, 9.037156], [-0.717003, 7.714533, 9.037545], [0.730027, 4.663228, 8.06276], [1.425137, 2.304036, 8.060074], [2.837586, 4.071439, 6.91075], [-0.68119, 6.43003, 6.909343], [1.426406, 2.306168, 5.759604], [-3.550519, 4.663622, 5.761331], [0.715316, 7.278355, 16.642639], [-2.849764, 4.895378, 16.610201], [2.860166, 6.599668, 17.686655], [-0.692677, 4.236793, 17.703484], [0.724175, 5.963877, 18.729886], [1.437312, 8.320734, 18.728626], [-1.41739, 5.316891, 19.78902], [-0.70684, 2.954277, 19.78826], [0.723687, 9.375722, 20.827059], [1.431799, 7.017512, 20.828897], [-1.416309, 3.22151, 0.560834], [-0.708718, 0.863343, 0.561382], [0.720876, 7.283659, 1.598921], [1.43465, 4.925231, 1.598508], [-1.420679, 1.918969, 2.662401], [-0.704542, 4.277469, 2.661797], [0.712261, 5.996959, 3.688036], [-2.837045, 3.639877, 3.68767], [2.873528, 5.351243, 4.779137], [-0.717301, 2.99455, 4.77848], [-0.756241, 5.554457, 15.619096], [-1.387794, 3.248967, 15.62415], [0.719648, 8.604012, 14.425587], [1.469468, 6.143538, 14.426793], [-1.38951, 3.272729, 13.223761], [3.643495, 5.585426, 13.224804], [0.715271, 7.293824, 12.214362], [-2.848917, 4.910549, 12.246392], [2.857646, 6.621057, 11.158924], [-0.689855, 4.257525, 11.142012], [0.715608, 5.998964, 10.135034], [-2.833187, 3.639582, 10.13543], [2.873777, 5.357448, 9.038054], [-0.718581, 2.995615, 9.037356], [-3.550117, 4.665693, 8.064005], [1.424651, 7.022977, 8.060306], [-1.442853, 4.072168, 6.910767], [-0.682409, 1.713122, 6.909417], [1.426782, 7.022276, 5.758715], [0.729857, 4.664251, 5.760741]]}, "relaxed_by_dft_angstrom": {"symbols": ["Co", "Co", "Co", "Co", "Co", "Co", "Co", "Co", "Co", "Co", "Co", "Co", "Co", "Co", "Co", "Co", "Co", "Co", "Co", "Co", "Co", "Co", "Co", "Co", "Co", "Co", "Co", "Co", "Co", "Co", "Co", "Co", "Co", "Co", "Co", "Co", "Co", "Co", "Co", "Co", "Co", "Co", "Co", "Co", "Co", "Co", "Co", "Co", "Co", "Co", "Co", "Co", "Co", "Co", "Co", "Co", "Co", "Co", "Co", "Co", "Co", "Co", "Co", "Au", "Co", "Co", "Co", "Co", "Co", "Co", "Co", "Co", "Co", "Co", "Co", "Co", "Co", "Co", "Co", "Co"], "cell": [[4.280244, 4.716176, 0.0], [-4.280244, 4.716176, 0.0], [0.0, 0.786029, 21.322806]], "positions": [[0.754551, 2.529487, 16.610214], [1.410977, 4.856454, 16.651131], [-1.416068, 6.599492, 17.69345], [-0.703323, 8.951633, 17.701224], [-3.560164, 5.954018, 18.727373], [1.44056, 3.578751, 18.738486], [2.860813, 5.309362, 19.79134], [-0.703311, 7.659579, 19.791967], [0.720246, 4.656471, 20.830136], [-2.847308, 7.00996, 20.834098], [2.858653, 3.222413, 0.562908], [-0.707361, 5.578855, 0.564797], [0.715238, 2.570688, 1.599769], [-2.845456, 4.926994, 1.600078], [-1.427661, 6.637411, 2.661645], [3.577051, 4.277259, 2.660306], [0.705022, 1.29269, 3.689047], [1.443287, 3.650611, 3.68916], [-1.41228, 5.363973, 4.779912], [-0.719755, 7.721671, 4.780195], [3.666686, 5.545458, 15.624658], [-1.398797, 7.950519, 15.596216], [0.662823, 3.707169, 14.42848], [-2.771187, 6.184964, 14.428415], [-1.403042, 7.991826, 13.25464], [-0.740449, 5.584203, 13.224623], [0.755748, 2.550188, 12.248627], [1.408691, 4.879043, 12.201822], [-1.419808, 6.622664, 11.150031], [-0.700336, 8.972775, 11.143543], [0.709176, 1.275326, 10.141351], [1.449215, 3.617489, 10.124225], [-1.406431, 5.350912, 9.035975], [-0.719439, 7.703924, 9.028653], [0.725601, 4.648303, 8.062667], [1.423131, 2.285028, 8.057601], [2.830192, 4.081127, 6.907507], [-0.681333, 6.438876, 6.905898], [1.424566, 2.32103, 5.753717], [-3.555895, 4.678629, 5.75774], [0.714051, 7.276979, 16.646532], [-2.84885, 4.89542, 16.635316], [2.865407, 6.60023, 17.686803], [-0.699782, 4.228053, 17.715124], [0.72771, 5.951605, 18.733141], [1.435155, 8.301426, 18.731709], [-1.419961, 5.31015, 19.78917], [-0.705773, 2.943032, 19.793967], [0.719315, 9.375299, 20.831369], [1.432436, 7.01143, 20.832281], [-1.42044, 3.225193, 0.563297], [-0.707924, 0.861566, 0.563522], [0.716117, 7.28787, 1.598961], [1.4342, 4.92576, 1.597876], [-1.428179, 1.92088, 2.661258], [-0.70321, 4.277034, 2.66163], [0.705607, 6.008748, 3.688616], [-2.837203, 3.650534, 3.689421], [2.868558, 5.363155, 4.780185], [-0.719718, 3.005916, 4.781474], [-0.738812, 5.541834, 15.615824], [-1.394969, 3.257724, 15.623261], [0.727533, 8.625229, 14.427578], [1.483148, 6.163449, 14.427056], [-1.395161, 3.287051, 13.232876], [3.670448, 5.580267, 13.219633], [0.713662, 7.300427, 12.215558], [-2.846516, 4.915088, 12.222885], [2.860495, 6.621754, 11.160709], [-0.697996, 4.246909, 11.131255], [0.715965, 5.990134, 10.132876], [-2.836442, 3.623828, 10.131376], [2.872392, 5.351992, 9.033383], [-0.720953, 2.987005, 9.027057], [-3.556627, 4.653932, 8.06365], [1.422832, 7.005855, 8.059623], [-1.450844, 4.084708, 6.907736], [-0.683923, 1.721845, 6.906384], [1.424489, 7.036479, 5.754268], [0.723982, 4.679277, 5.756744]]}}, {"cell": "(11-22) twin boundary with one Au", "site": "in place of one Co, 0.3 Å from site 1, with like sites only 2.31 Å apart, 12 neighbours at 2.46–2.93 Å and the next at 3.28", "energy_from_the_grain_eV": -0.321, "dft_version": "0.2.0", "k_mesh": [5, 5, 2], "energy_eV": -418550.8415017575, "stress_GPa": [[-0.8056, 0.2353, 0.0301], [0.2353, -1.5167, -0.0703], [0.0301, -0.0703, -3.05]], "total_site_moment_bohr_magnetons": 151.43, "start_made_by": "relaxation in the learned potential PET-OMat", "start_angstrom": {"symbols": ["Co", "Co", "Co", "Co", "Co", "Co", "Co", "Co", "Co", "Co", "Co", "Co", "Co", "Co", "Co", "Co", "Co", "Co", "Co", "Co", "Co", "Co", "Co", "Co", "Co", "Co", "Co", "Co", "Co", "Co", "Co", "Co", "Co", "Co", "Co", "Co", "Co", "Co", "Co", "Co", "Co", "Co", "Co", "Co", "Co", "Co", "Co", "Co", "Co", "Co", "Co", "Co", "Co", "Co", "Co", "Co", "Co", "Co", "Co", "Co", "Co", "Co", "Co", "Co", "Co", "Co", "Co", "Co", "Co", "Co", "Co", "Co", "Co", "Co", "Co", "Au", "Co", "Co", "Co", "Co"], "cell": [[4.280244, 4.716176, 0.0], [-4.280244, 4.716176, 0.0], [0.0, 0.786029, 21.322806]], "positions": [[0.731381, 2.541387, 16.580733], [1.4211, 4.900293, 16.579373], [-1.428548, 6.614304, 17.669205], [-0.696939, 8.973377, 17.667935], [-3.560586, 5.977935, 18.695222], [1.437238, 3.620551, 18.693493], [2.862369, 5.330736, 19.75826], [-0.702889, 7.689884, 19.756073], [0.725815, 4.677302, 20.79363], [-2.844803, 7.038852, 20.792895], [2.86889, 3.240648, 0.527398], [-0.702292, 5.600367, 0.526295], [0.726497, 2.5905, 1.56941], [-2.840292, 4.955087, 1.558248], [-1.414463, 6.660979, 2.627461], [3.584542, 4.302282, 2.625156], [0.72787, 1.30802, 3.666686], [1.454185, 3.669191, 3.66248], [-1.398373, 5.376484, 4.745811], [-0.709328, 7.736902, 4.74974], [3.56542, 5.589359, 15.599144], [-1.415385, 7.946523, 15.598371], [0.693654, 3.807091, 14.45098], [-2.828368, 6.167, 14.452532], [-1.412461, 7.908107, 13.297113], [-0.721622, 5.555268, 13.29566], [0.726159, 2.507239, 12.325617], [1.416895, 4.865481, 12.328233], [-1.430305, 6.577939, 11.216892], [-0.696774, 8.944372, 11.230039], [0.720411, 1.246248, 10.210278], [1.440539, 3.592944, 10.22075], [-1.395809, 5.306533, 9.084895], [-0.767909, 7.694839, 9.119922], [0.718573, 4.538105, 8.093385], [1.449791, 2.272286, 8.102337], [2.855455, 4.075197, 6.912609], [-0.760742, 6.398663, 6.870458], [1.431022, 2.349935, 5.75282], [-3.528354, 4.6908, 5.753888], [0.730938, 7.257652, 16.580415], [-2.858677, 4.899791, 16.579508], [2.851298, 6.614506, 17.669776], [-0.696903, 4.257074, 17.667183], [0.719595, 5.977164, 18.695079], [1.436947, 8.336772, 18.69351], [-1.41798, 5.331093, 19.757897], [-0.703273, 2.974082, 19.756047], [0.726155, 9.395571, 20.792905], [1.435571, 7.037313, 20.791111], [-1.412961, 3.241697, 0.528521], [-0.703413, 0.887132, 0.526864], [0.727868, 7.305376, 1.559602], [1.443431, 4.944821, 1.557608], [-1.411677, 1.937652, 2.63292], [-0.698806, 4.297124, 2.621445], [0.715593, 6.009885, 3.632129], [-2.831302, 3.676764, 3.636276], [2.901599, 5.360039, 4.751805], [-0.691318, 3.030232, 4.739578], [-0.715652, 5.589617, 15.596626], [-1.415459, 3.228994, 15.597846], [0.693737, 8.523979, 14.449644], [1.452218, 6.165503, 14.450655], [-1.412308, 3.195296, 13.296047], [3.556013, 5.556603, 13.299138], [0.730982, 7.225055, 12.327275], [-2.862189, 4.869446, 12.327513], [2.848158, 6.579669, 11.217767], [-0.708241, 4.219358, 11.219268], [0.694794, 5.923037, 10.245234], [-2.846982, 3.629392, 10.235817], [2.897494, 5.263418, 9.120788], [-0.667207, 2.950857, 9.116288], [-3.56497, 4.722858, 8.093463], [1.401954, 6.988286, 8.036136], [-1.413745, 4.099962, 6.870989], [-0.615465, 1.72894, 6.875958], [1.451484, 7.050035, 5.5974], [0.754174, 4.711219, 5.759544]]}, "relaxed_by_dft_angstrom": {"symbols": ["Co", "Co", "Co", "Co", "Co", "Co", "Co", "Co", "Co", "Co", "Co", "Co", "Co", "Co", "Co", "Co", "Co", "Co", "Co", "Co", "Co", "Co", "Co", "Co", "Co", "Co", "Co", "Co", "Co", "Co", "Co", "Co", "Co", "Co", "Co", "Co", "Co", "Co", "Co", "Co", "Co", "Co", "Co", "Co", "Co", "Co", "Co", "Co", "Co", "Co", "Co", "Co", "Co", "Co", "Co", "Co", "Co", "Co", "Co", "Co", "Co", "Co", "Co", "Co", "Co", "Co", "Co", "Co", "Co", "Co", "Co", "Co", "Co", "Co", "Co", "Au", "Co", "Co", "Co", "Co"], "cell": [[4.280244, 4.716176, 0.0], [-4.280244, 4.716176, 0.0], [0.0, 0.786029, 21.322806]], "positions": [[0.755461, 2.675779, 16.604114], [1.396935, 5.033008, 16.602361], [-1.410817, 6.748418, 17.672748], [-0.717944, 9.108742, 17.674493], [-3.558988, 6.105902, 18.703395], [1.433753, 3.751625, 18.703084], [2.862732, 5.456155, 19.765511], [-0.706774, 7.815753, 19.761397], [0.720567, 4.801274, 20.795051], [-2.846049, 7.169376, 20.794361], [2.864566, 3.362889, 0.523545], [-0.701653, 5.727128, 0.525328], [0.724246, 2.726342, 1.577594], [-2.84105, 5.096401, 1.557318], [-1.411218, 6.796398, 2.618399], [3.576083, 4.435872, 2.616691], [0.74482, 1.429096, 3.669358], [1.439701, 3.80083, 3.665264], [-1.378576, 5.469241, 4.706355], [-0.732209, 7.826281, 4.73387], [3.536967, 5.795183, 15.578529], [-1.38632, 8.155024, 15.571659], [0.734328, 3.743718, 14.443703], [-2.869073, 6.106629, 14.44373], [-1.370377, 7.615375, 13.312976], [-0.762079, 5.270464, 13.305925], [0.740793, 2.300188, 12.319046], [1.402304, 4.667643, 12.311952], [-1.411512, 6.347649, 11.21778], [-0.714364, 8.717422, 11.225337], [0.743202, 0.989808, 10.230431], [1.417481, 3.360233, 10.230672], [-1.378768, 5.035837, 9.117439], [-0.757774, 7.461407, 9.118302], [0.742955, 4.228769, 8.059486], [1.450632, 1.99928, 8.112762], [2.93087, 4.027961, 6.88504], [-0.887794, 6.312949, 6.861502], [1.371377, 2.54741, 5.784539], [-3.440982, 4.846768, 5.781482], [0.751654, 7.38877, 16.602912], [-2.883224, 5.033738, 16.604399], [2.868833, 6.747553, 17.675303], [-0.717516, 4.393144, 17.675927], [0.720769, 6.103643, 18.701941], [1.431886, 8.467213, 18.703007], [-1.417798, 5.457677, 19.764153], [-0.707463, 3.099976, 19.76036], [0.722979, 9.523308, 20.795691], [1.433678, 7.163617, 20.790766], [-1.418462, 3.359614, 0.523544], [-0.702601, 1.017491, 0.526237], [0.726021, 7.439906, 1.558621], [1.446475, 5.078375, 1.554165], [-1.409716, 2.067246, 2.636505], [-0.703759, 4.423138, 2.601913], [0.732731, 6.124959, 3.62232], [-2.853372, 3.80555, 3.61708], [2.924722, 5.453822, 4.755161], [-0.704194, 3.130535, 4.710555], [-0.74434, 5.792292, 15.574033], [-1.387477, 3.435751, 15.580181], [0.741866, 8.462897, 14.447764], [1.409995, 6.101547, 14.440659], [-1.36796, 2.897313, 13.322], [3.51922, 5.256831, 13.317111], [0.746236, 7.019596, 12.316792], [-2.87089, 4.668339, 12.320003], [2.86731, 6.336551, 11.243931], [-0.728019, 3.99579, 11.223173], [0.706009, 5.687168, 10.226658], [-2.866766, 3.365189, 10.194678], [2.893252, 5.030861, 9.145459], [-0.687357, 2.677475, 9.150328], [-3.57032, 4.474926, 8.11166], [1.396582, 6.712301, 7.974838], [-1.387284, 3.988459, 6.891587], [-0.598071, 1.672891, 6.87524], [1.422874, 7.225235, 5.571862], [0.781082, 4.885363, 5.773954]]}}, {"cell": "(11-22) twin boundary with one Au", "site": "in place of one Co, 0.0 Å from site 2, with like sites only 2.46 Å apart, 12 neighbours at 2.52–2.59 Å and the next at 3.43", "energy_from_the_grain_eV": -0.089, "dft_version": "0.2.0", "k_mesh": [5, 5, 2], "energy_eV": -418550.66163120326, "stress_GPa": [[-0.8054, 0.0007, -0.0285], [0.0007, -1.5436, 0.1278], [-0.0285, 0.1278, -1.9691]], "total_site_moment_bohr_magnetons": 150.71, "start_made_by": "relaxation in the learned potential PET-OMat", "start_angstrom": {"symbols": ["Co", "Co", "Co", "Co", "Co", "Co", "Co", "Co", "Co", "Co", "Co", "Co", "Co", "Co", "Co", "Co", "Co", "Co", "Co", "Au", "Co", "Co", "Co", "Co", "Co", "Co", "Co", "Co", "Co", "Co", "Co", "Co", "Co", "Co", "Co", "Co", "Co", "Co", "Co", "Co", "Co", "Co", "Co", "Co", "Co", "Co", "Co", "Co", "Co", "Co", "Co", "Co", "Co", "Co", "Co", "Co", "Co", "Co", "Co", "Co", "Co", "Co", "Co", "Co", "Co", "Co", "Co", "Co", "Co", "Co", "Co", "Co", "Co", "Co", "Co", "Co", "Co", "Co", "Co", "Co"], "cell": [[4.280244, 4.716176, 0.0], [-4.280244, 4.716176, 0.0], [0.0, 0.786029, 21.322806]], "positions": [[0.732532, 2.535756, 16.562591], [1.42271, 4.894436, 16.561796], [-1.427554, 6.607121, 17.652568], [-0.696535, 8.966663, 17.650856], [-3.560499, 5.971378, 18.679182], [1.437463, 3.613304, 18.677348], [2.862122, 5.325064, 19.741939], [-0.704224, 7.683154, 19.739081], [0.726529, 4.667673, 20.777899], [-2.846232, 7.028894, 20.778495], [2.869671, 3.23277, 0.510935], [-0.703919, 5.591754, 0.507502], [0.727078, 2.579644, 1.555134], [-2.847786, 4.940109, 1.551762], [-1.426979, 6.61597, 2.576365], [3.573967, 4.324546, 2.585224], [0.728932, 1.301759, 3.666523], [1.404039, 3.674035, 3.637517], [-1.410228, 5.301493, 4.776124], [-0.709843, 7.729155, 4.803814], [3.566562, 5.581149, 15.579898], [-1.41274, 7.937839, 15.58072], [0.696742, 3.809565, 14.431152], [-2.824664, 6.167509, 14.431177], [-1.410669, 7.925855, 13.278575], [-0.717457, 5.568549, 13.278505], [0.732526, 2.521056, 12.3061], [1.421629, 4.879617, 12.305686], [-1.430624, 6.592269, 11.203434], [-0.696808, 8.950038, 11.204473], [0.708241, 1.250013, 10.198994], [1.443778, 3.610243, 10.194034], [-1.411325, 5.323378, 9.100354], [-0.719865, 7.686112, 9.096647], [0.730675, 4.634552, 8.109437], [1.419113, 2.268136, 8.1285], [2.805145, 4.10058, 7.014394], [-0.703885, 6.383308, 7.008089], [1.346924, 2.347461, 5.822928], [-3.47553, 4.76673, 5.831053], [0.732477, 7.251947, 16.562576], [-2.857201, 4.894546, 16.561838], [2.852236, 6.607476, 17.652638], [-0.696356, 4.249746, 17.651394], [0.719996, 5.970336, 18.67947], [1.436283, 8.329873, 18.677301], [-1.418779, 5.323112, 19.741281], [-0.704114, 2.968755, 19.738968], [0.725547, 9.385724, 20.780334], [1.433047, 7.032246, 20.778037], [-1.413993, 3.233829, 0.515698], [-0.705863, 0.880222, 0.509999], [0.730201, 7.299385, 1.559233], [1.440935, 4.944408, 1.543486], [-1.40196, 1.940159, 2.626419], [-0.697173, 4.290018, 2.61631], [0.76226, 5.975635, 3.633787], [-2.783207, 3.670759, 3.650139], [2.883749, 5.445884, 4.786525], [-0.698844, 3.020097, 4.771633], [-0.713851, 5.581303, 15.579801], [-1.412552, 3.221587, 15.580866], [0.696921, 8.525103, 14.431641], [1.456431, 6.166765, 14.431089], [-1.410195, 3.208807, 13.278564], [3.564038, 5.568078, 13.278081], [0.730317, 7.235859, 12.307169], [-2.857932, 4.877488, 12.306317], [2.848741, 6.594414, 11.206544], [-0.695232, 4.233941, 11.205223], [0.708439, 5.966011, 10.192227], [-2.837636, 3.604675, 10.19928], [2.876414, 5.332256, 9.100903], [-0.719376, 2.972533, 9.095431], [-3.545182, 4.62331, 8.122407], [1.427506, 6.990311, 8.113288], [-1.411199, 4.054925, 6.953225], [-0.684407, 1.706004, 6.965411], [1.498617, 7.046633, 5.8085], [0.744918, 4.719469, 5.775176]]}, "relaxed_by_dft_angstrom": {"symbols": ["Co", "Co", "Co", "Co", "Co", "Co", "Co", "Co", "Co", "Co", "Co", "Co", "Co", "Co", "Co", "Co", "Co", "Co", "Co", "Au", "Co", "Co", "Co", "Co", "Co", "Co", "Co", "Co", "Co", "Co", "Co", "Co", "Co", "Co", "Co", "Co", "Co", "Co", "Co", "Co", "Co", "Co", "Co", "Co", "Co", "Co", "Co", "Co", "Co", "Co", "Co", "Co", "Co", "Co", "Co", "Co", "Co", "Co", "Co", "Co", "Co", "Co", "Co", "Co", "Co", "Co", "Co", "Co", "Co", "Co", "Co", "Co", "Co", "Co", "Co", "Co", "Co", "Co", "Co", "Co"], "cell": [[4.280244, 4.716176, 0.0], [-4.280244, 4.716176, 0.0], [0.0, 0.786029, 21.322806]], "positions": [[0.732138, 2.530625, 16.559701], [1.422726, 4.890115, 16.559937], [-1.430026, 6.602803, 17.650837], [-0.694984, 8.963668, 17.651004], [-3.563486, 5.974589, 18.678349], [1.439658, 3.617745, 18.676709], [2.860065, 5.325445, 19.740557], [-0.704515, 7.686913, 19.739313], [0.724544, 4.667112, 20.77495], [-2.843954, 7.034587, 20.777158], [2.868933, 3.242021, 0.508086], [-0.704129, 5.606611, 0.511316], [0.725204, 2.587939, 1.551728], [-2.850769, 4.957797, 1.560111], [-1.426132, 6.630719, 2.580223], [3.560196, 4.326711, 2.585978], [0.725527, 1.297366, 3.661095], [1.393938, 3.688799, 3.639513], [-1.400557, 5.298966, 4.766782], [-0.712908, 7.729188, 4.801516], [3.567525, 5.578835, 15.580963], [-1.413037, 7.936228, 15.583572], [0.69384, 3.800617, 14.431933], [-2.820524, 6.158778, 14.432068], [-1.410902, 7.928977, 13.277713], [-0.714668, 5.569704, 13.276279], [0.73486, 2.521104, 12.308752], [1.422756, 4.878683, 12.309123], [-1.431036, 6.588225, 11.206283], [-0.692617, 8.941719, 11.206515], [0.711912, 1.254203, 10.202656], [1.445019, 3.614904, 10.194185], [-1.413812, 5.319233, 9.104901], [-0.71839, 7.685018, 9.092742], [0.732791, 4.633499, 8.115153], [1.415382, 2.259501, 8.132118], [2.804579, 4.101041, 7.014314], [-0.709996, 6.359425, 6.996837], [1.352348, 2.321192, 5.815794], [-3.476935, 4.755395, 5.836738], [0.73211, 7.246939, 16.560996], [-2.857898, 4.889979, 16.56058], [2.850206, 6.603227, 17.650095], [-0.694648, 4.246763, 17.648718], [0.716718, 5.972771, 18.67823], [1.438845, 8.336147, 18.679134], [-1.420247, 5.322729, 19.739699], [-0.702403, 2.970976, 19.738397], [0.723519, 9.389505, 20.777093], [1.433142, 7.035925, 20.773929], [-1.417623, 3.242011, 0.510076], [-0.703498, 0.902, 0.505148], [0.733432, 7.30659, 1.552913], [1.434819, 4.966483, 1.541057], [-1.39983, 1.944992, 2.620374], [-0.704149, 4.29567, 2.602446], [0.756642, 5.984025, 3.635138], [-2.784277, 3.674722, 3.659278], [2.88249, 5.445803, 4.777034], [-0.696158, 3.022079, 4.771037], [-0.712841, 5.579522, 15.582342], [-1.413504, 3.220357, 15.583304], [0.694893, 8.515792, 14.433484], [1.460442, 6.157456, 14.433095], [-1.410597, 3.209655, 13.278202], [3.567464, 5.569781, 13.274244], [0.732315, 7.233812, 12.313792], [-2.856911, 4.875407, 12.311977], [2.847778, 6.58894, 11.208533], [-0.69261, 4.227508, 11.21047], [0.707227, 5.972813, 10.194253], [-2.83623, 3.606367, 10.203483], [2.881563, 5.329937, 9.110081], [-0.71857, 2.971213, 9.094493], [-3.532199, 4.61176, 8.126875], [1.424818, 6.97811, 8.116071], [-1.402093, 4.038185, 6.95468], [-0.6947, 1.704431, 6.97356], [1.498993, 7.059279, 5.802702], [0.75604, 4.716606, 5.784501]]}}, {"cell": "clean (10-13) twin boundary", "dft_version": "0.2.0", "k_mesh": [5, 4, 2], "energy_eV": -492624.10364061885, "stress_GPa": [[1.2645, -0.041, 0.0491], [-0.041, -0.2056, 0.6245], [0.0491, 0.6245, -1.3736]], "total_site_moment_bohr_magnetons": 182.85, "start_made_by": "relaxation in the learned potential PET-OMat", "start_angstrom": {"symbols": ["Co", "Co", "Co", "Co", "Co", "Co", "Co", "Co", "Co", "Co", "Co", "Co", "Co", "Co", "Co", "Co", "Co", "Co", "Co", "Co", "Co", "Co", "Co", "Co", "Co", "Co", "Co", "Co", "Co", "Co", "Co", "Co", "Co", "Co", "Co", "Co", "Co", "Co", "Co", "Co", "Co", "Co", "Co", "Co", "Co", "Co", "Co", "Co", "Co", "Co", "Co", "Co", "Co", "Co", "Co", "Co", "Co", "Co", "Co", "Co", "Co", "Co", "Co", "Co", "Co", "Co", "Co", "Co", "Co", "Co", "Co", "Co", "Co", "Co", "Co", "Co", "Co", "Co", "Co", "Co", "Co", "Co", "Co", "Co", "Co", "Co", "Co", "Co", "Co", "Co", "Co", "Co", "Co", "Co", "Co", "Co"], "cell": [[7.4136, -0.0, -0.0], [-1.2356, 7.573413, -0.0], [-1.215007, 3.408036, 18.323157]], "positions": [[-0.071308, 6.622977, 14.481164], [2.400143, 10.134631, 14.23582], [1.165683, 8.470798, 15.61734], [-0.070311, 4.372035, 15.399248], [2.402095, 10.296046, 16.721732], [1.16606, 6.199172, 16.549107], [-0.068477, 4.54036, 17.865821], [-0.068237, 8.03134, 17.679883], [2.383431, 2.960263, 0.669732], [2.383671, 6.451243, 0.483794], [1.149134, 4.792431, 1.800508], [-0.086902, 0.695556, 1.627882], [2.385504, 6.619567, 2.950367], [1.149511, 2.520805, 2.732275], [-0.084949, 0.856972, 4.113794], [2.386501, 4.368625, 3.86845], [3.635179, 8.303129, 13.210129], [1.162331, 4.779273, 13.293184], [-0.075213, 2.949952, 12.064503], [-0.074289, 6.498415, 12.054003], [1.15883, 4.775444, 10.830948], [1.159183, 8.288173, 10.879035], [2.392717, 6.615387, 9.615849], [1.15929, 2.550564, 9.904503], [1.155904, 8.441039, 8.445111], [-0.077523, 4.376215, 8.733765], [1.156011, 2.70343, 7.470579], [1.156364, 6.216159, 7.518666], [2.389483, 4.493188, 6.295611], [2.390407, 8.041651, 6.285111], [1.152863, 6.21233, 5.05643], [1.151215, 2.688474, 5.139485], [2.399892, 6.622977, 14.481164], [4.871343, 10.134631, 14.23582], [3.636883, 8.470798, 15.61734], [2.400889, 4.372035, 15.399248], [4.873295, 10.296046, 16.721732], [3.63726, 6.199172, 16.549107], [2.402723, 4.54036, 17.865821], [2.402963, 8.03134, 17.679883], [4.854631, 2.960263, 0.669732], [4.854871, 6.451243, 0.483794], [3.620334, 4.792431, 1.800508], [2.384298, 0.695556, 1.627882], [4.856704, 6.619567, 2.950367], [3.620711, 2.520805, 2.732275], [2.386251, 0.856972, 4.113794], [4.857701, 4.368625, 3.86845], [-1.307221, 8.303129, 13.210129], [3.633531, 4.779273, 13.293184], [2.395987, 2.949952, 12.064503], [2.396911, 6.498415, 12.054003], [3.63003, 4.775444, 10.830948], [3.630383, 8.288173, 10.879035], [4.863917, 6.615387, 9.615849], [3.63049, 2.550564, 9.904503], [3.627104, 8.441039, 8.445111], [2.393677, 4.376215, 8.733765], [3.627211, 2.70343, 7.470579], [3.627564, 6.216159, 7.518666], [4.860683, 4.493188, 6.295611], [4.861607, 8.041651, 6.285111], [3.624063, 6.21233, 5.05643], [3.622415, 2.688474, 5.139485], [4.871092, 6.622977, 14.481164], [-0.071057, 10.134631, 14.23582], [-1.305517, 8.470798, 15.61734], [4.872089, 4.372035, 15.399248], [-0.069105, 10.296046, 16.721732], [-1.30514, 6.199172, 16.549107], [4.873923, 4.54036, 17.865821], [4.874163, 8.03134, 17.679883], [-0.087769, 2.960263, 0.669732], [-0.087529, 6.451243, 0.483794], [6.091534, 4.792431, 1.800508], [4.855498, 0.695556, 1.627882], [-0.085696, 6.619567, 2.950367], [6.091911, 2.520805, 2.732275], [4.857451, 0.856972, 4.113794], [-0.084699, 4.368625, 3.86845], [1.163979, 8.303129, 13.210129], [6.104731, 4.779273, 13.293184], [4.867187, 2.949952, 12.064503], [4.868111, 6.498415, 12.054003], [6.10123, 4.775444, 10.830948], [-1.312017, 8.288173, 10.879035], [-0.078483, 6.615387, 9.615849], [6.10169, 2.550564, 9.904503], [-1.315296, 8.441039, 8.445111], [4.864877, 4.376215, 8.733765], [6.098411, 2.70343, 7.470579], [6.098764, 6.216159, 7.518666], [-0.081717, 4.493188, 6.295611], [-0.080793, 8.041651, 6.285111], [6.095263, 6.21233, 5.05643], [6.093615, 2.688474, 5.139485]]}, "relaxed_by_dft_angstrom": {"symbols": ["Co", "Co", "Co", "Co", "Co", "Co", "Co", "Co", "Co", "Co", "Co", "Co", "Co", "Co", "Co", "Co", "Co", "Co", "Co", "Co", "Co", "Co", "Co", "Co", "Co", "Co", "Co", "Co", "Co", "Co", "Co", "Co", "Co", "Co", "Co", "Co", "Co", "Co", "Co", "Co", "Co", "Co", "Co", "Co", "Co", "Co", "Co", "Co", "Co", "Co", "Co", "Co", "Co", "Co", "Co", "Co", "Co", "Co", "Co", "Co", "Co", "Co", "Co", "Co", "Co", "Co", "Co", "Co", "Co", "Co", "Co", "Co", "Co", "Co", "Co", "Co", "Co", "Co", "Co", "Co", "Co", "Co", "Co", "Co", "Co", "Co", "Co", "Co", "Co", "Co", "Co", "Co", "Co", "Co", "Co", "Co"], "cell": [[7.4136, 0.0, 0.0], [-1.2356, 7.573413, 0.0], [-1.215007, 3.408036, 18.323157]], "positions": [[-0.06932, 6.64885, 14.47396], [2.400984, 10.188951, 14.239893], [1.166637, 8.493924, 15.610114], [-0.069882, 4.396785, 15.414468], [2.402877, 10.306472, 16.720107], [1.166482, 6.215333, 16.553379], [-0.067511, 4.54457, 17.866509], [-0.068581, 8.035026, 17.674411], [2.383775, 2.956576, 0.675203], [2.382705, 6.447033, 0.483105], [1.148712, 4.776269, 1.796236], [-0.087683, 0.68513, 1.629508], [2.385076, 6.594818, 2.935146], [1.148557, 2.497679, 2.739501], [-0.08579, 0.802652, 4.109722], [2.384514, 4.342753, 3.875654], [3.637808, 8.35349, 13.205769], [1.164238, 4.825351, 13.292336], [-0.073833, 2.960245, 12.063854], [-0.073758, 6.544958, 12.053278], [1.159217, 4.806254, 10.841246], [1.15712, 8.32475, 10.874947], [2.392562, 6.612077, 9.636264], [1.158405, 2.586865, 9.895426], [1.156789, 8.404738, 8.454189], [-0.077368, 4.379525, 8.713351], [1.158074, 2.666853, 7.474667], [1.155977, 6.185349, 7.508368], [2.388952, 4.446644, 6.296336], [2.389027, 8.031358, 6.285761], [1.150956, 6.166251, 5.057279], [1.148586, 2.638112, 5.143846], [2.40188, 6.64885, 14.47396], [4.872184, 10.188951, 14.239893], [3.637837, 8.493924, 15.610114], [2.401318, 4.396785, 15.414468], [4.874077, 10.306472, 16.720107], [3.637682, 6.215333, 16.553379], [2.403689, 4.54457, 17.866509], [2.402619, 8.035026, 17.674411], [4.854975, 2.956576, 0.675203], [4.853905, 6.447033, 0.483105], [3.619912, 4.776269, 1.796236], [2.383517, 0.68513, 1.629508], [4.856276, 6.594818, 2.935146], [3.619757, 2.497679, 2.739501], [2.38541, 0.802652, 4.109722], [4.855714, 4.342753, 3.875654], [-1.304592, 8.35349, 13.205769], [3.635438, 4.825351, 13.292336], [2.397367, 2.960245, 12.063854], [2.397442, 6.544958, 12.053278], [3.630417, 4.806254, 10.841246], [3.62832, 8.32475, 10.874947], [4.863762, 6.612077, 9.636264], [3.629605, 2.586865, 9.895426], [3.627989, 8.404738, 8.454189], [2.393832, 4.379525, 8.713351], [3.629274, 2.666853, 7.474667], [3.627177, 6.185349, 7.508368], [4.860152, 4.446644, 6.296336], [4.860227, 8.031358, 6.285761], [3.622156, 6.166251, 5.057279], [3.619786, 2.638112, 5.143846], [4.87308, 6.64885, 14.47396], [-0.070216, 10.188951, 14.239893], [-1.304563, 8.493924, 15.610114], [4.872518, 4.396785, 15.414468], [-0.068323, 10.306472, 16.720107], [-1.304718, 6.215333, 16.553379], [4.874889, 4.54457, 17.866509], [4.873819, 8.035026, 17.674411], [-0.087425, 2.956576, 0.675203], [-0.088495, 6.447033, 0.483105], [6.091112, 4.776269, 1.796236], [4.854717, 0.68513, 1.629508], [-0.086124, 6.594818, 2.935146], [6.090957, 2.497679, 2.739501], [4.85661, 0.802652, 4.109722], [-0.086686, 4.342753, 3.875654], [1.166608, 8.35349, 13.205769], [6.106638, 4.825351, 13.292336], [4.868567, 2.960245, 12.063854], [4.868642, 6.544958, 12.053278], [6.101617, 4.806254, 10.841246], [-1.31408, 8.32475, 10.874947], [-0.078638, 6.612077, 9.636264], [6.100805, 2.586865, 9.895426], [-1.314411, 8.404738, 8.454189], [4.865032, 4.379525, 8.713351], [6.100474, 2.666853, 7.474667], [6.098377, 6.185349, 7.508368], [-0.082248, 4.446644, 6.296336], [-0.082173, 8.031358, 6.285761], [6.093356, 6.166251, 5.057279], [6.090986, 2.638112, 5.143846]]}}, {"cell": "(10-13) twin boundary with one Au", "site": "in place of one Co, 0.0 Å from site 4, with like sites only 2.47 Å apart, 12 neighbours at 2.55–2.62 Å and the next at 3.49", "energy_from_the_grain_eV": -0.423, "dft_version": "0.2.0", "k_mesh": [5, 4, 2], "energy_eV": -500655.56348687474, "stress_GPa": [[-0.642, -0.0556, 0.0347], [-0.0556, -1.3685, 0.6936], [0.0347, 0.6936, -3.1614]], "total_site_moment_bohr_magnetons": 180.85, "start_made_by": "relaxation in the learned potential PET-OMat", "start_angstrom": {"symbols": ["Co", "Co", "Co", "Co", "Co", "Co", "Co", "Co", "Co", "Co", "Co", "Co", "Co", "Co", "Co", "Co", "Co", "Co", "Co", "Co", "Co", "Co", "Co", "Co", "Co", "Co", "Co", "Co", "Co", "Au", "Co", "Co", "Co", "Co", "Co", "Co", "Co", "Co", "Co", "Co", "Co", "Co", "Co", "Co", "Co", "Co", "Co", "Co", "Co", "Co", "Co", "Co", "Co", "Co", "Co", "Co", "Co", "Co", "Co", "Co", "Co", "Co", "Co", "Co", "Co", "Co", "Co", "Co", "Co", "Co", "Co", "Co", "Co", "Co", "Co", "Co", "Co", "Co", "Co", "Co", "Co", "Co", "Co", "Co", "Co", "Co", "Co", "Co", "Co", "Co", "Co", "Co", "Co", "Co", "Co", "Co"], "cell": [[7.4136, 0.0, 0.0], [-1.2356, 7.573413, 0.0], [-1.215007, 3.408036, 18.323157]], "positions": [[-0.065745, 6.65451, 14.484054], [2.404208, 10.194505, 14.250987], [1.169051, 8.499553, 15.61883], [-0.067246, 4.401722, 15.420325], [2.404572, 10.311919, 16.721957], [1.168855, 6.219726, 16.554709], [-0.066845, 4.548645, 17.861456], [-0.067435, 8.039218, 17.671748], [2.382036, 2.96161, 0.666226], [2.383145, 6.450382, 0.475411], [1.147241, 4.781238, 1.784253], [-0.08576, 0.68948, 1.619315], [2.385045, 6.596052, 2.919385], [1.144458, 2.504823, 2.728351], [-0.085008, 0.797599, 4.095342], [2.374385, 4.350963, 3.859863], [3.643613, 8.357414, 13.229054], [1.166232, 4.830479, 13.306275], [-0.07224, 2.963871, 12.082524], [-0.072762, 6.548598, 12.071654], [1.15921, 4.812409, 10.86192], [1.152807, 8.329659, 10.906466], [2.392203, 6.616647, 9.661213], [1.153224, 2.593356, 9.91534], [1.131482, 8.430368, 8.539534], [-0.078293, 4.372261, 8.729838], [1.159753, 2.667561, 7.481835], [1.12322, 6.155666, 7.551902], [2.383383, 4.458513, 6.301028], [2.388913, 8.078638, 6.290327], [1.117488, 6.135418, 5.022704], [1.147195, 2.636277, 5.145093], [2.405807, 6.652881, 14.485677], [4.875696, 10.193696, 14.250109], [3.639706, 8.499288, 15.618748], [2.403721, 4.401139, 15.419636], [4.876138, 10.310927, 16.719978], [3.640942, 6.219335, 16.554635], [2.405025, 4.551153, 17.859592], [2.404552, 8.038073, 17.67332], [4.858294, 2.961248, 0.665297], [4.856695, 6.449536, 0.474417], [3.619835, 4.784372, 1.78544], [2.383029, 0.686612, 1.611897], [4.860611, 6.595805, 2.915208], [3.620736, 2.509662, 2.711992], [2.362025, 0.822815, 4.035638], [4.865827, 4.348934, 3.859153], [-1.298754, 8.358977, 13.215967], [3.63807, 4.830447, 13.305687], [2.397138, 2.967086, 12.081934], [2.397981, 6.549088, 12.071901], [3.630923, 4.816931, 10.860677], [3.624908, 8.330182, 10.908], [4.866566, 6.614249, 9.66386], [3.62932, 2.598645, 9.929383], [3.653551, 8.430369, 8.538418], [2.385687, 4.3875, 8.737996], [3.628276, 2.739493, 7.532657], [3.657706, 6.152401, 7.552643], [4.867336, 4.440727, 6.300562], [4.934828, 8.015731, 6.290122], [3.652804, 6.131654, 5.021466], [3.615147, 2.719697, 5.088529], [4.877777, 6.654375, 14.484444], [-0.067217, 10.193813, 14.250194], [-1.302086, 8.499597, 15.614247], [4.875103, 4.401685, 15.419981], [-0.066686, 10.31163, 16.72099], [-1.301626, 6.220121, 16.554145], [4.878295, 4.548583, 17.861458], [4.876668, 8.038289, 17.670548], [-0.086079, 2.959597, 0.665482], [-0.088401, 6.450106, 0.474613], [6.092972, 4.776334, 1.782371], [4.856505, 0.686973, 1.610327], [-0.090249, 6.58966, 2.91722], [6.096445, 2.498876, 2.725981], [4.87836, 0.822347, 4.034789], [-0.089187, 4.334478, 3.868103], [1.172941, 8.357942, 13.228429], [6.109493, 4.830242, 13.306952], [4.870447, 2.96617, 12.08279], [4.871099, 6.548982, 12.071912], [6.103247, 4.807562, 10.863908], [-1.315657, 8.327513, 10.890411], [-0.082684, 6.60749, 9.662955], [6.105255, 2.587215, 9.917244], [-1.312369, 8.399944, 8.474293], [4.876106, 4.384472, 8.737783], [6.103923, 2.663065, 7.48352], [6.100029, 6.167184, 7.529584], [-0.084418, 4.436875, 6.299641], [-0.157284, 8.022105, 6.287942], [6.094332, 6.148773, 5.045304], [6.08918, 2.631252, 5.143256]]}, "relaxed_by_dft_angstrom": {"symbols": ["Co", "Co", "Co", "Co", "Co", "Co", "Co", "Co", "Co", "Co", "Co", "Co", "Co", "Co", "Co", "Co", "Co", "Co", "Co", "Co", "Co", "Co", "Co", "Co", "Co", "Co", "Co", "Co", "Co", "Au", "Co", "Co", "Co", "Co", "Co", "Co", "Co", "Co", "Co", "Co", "Co", "Co", "Co", "Co", "Co", "Co", "Co", "Co", "Co", "Co", "Co", "Co", "Co", "Co", "Co", "Co", "Co", "Co", "Co", "Co", "Co", "Co", "Co", "Co", "Co", "Co", "Co", "Co", "Co", "Co", "Co", "Co", "Co", "Co", "Co", "Co", "Co", "Co", "Co", "Co", "Co", "Co", "Co", "Co", "Co", "Co", "Co", "Co", "Co", "Co", "Co", "Co", "Co", "Co", "Co", "Co"], "cell": [[7.4136, 0.0, 0.0], [-1.2356, 7.573413, 0.0], [-1.215007, 3.408036, 18.323157]], "positions": [[-0.065844, 6.650083, 14.481726], [2.404279, 10.189109, 14.256781], [1.16922, 8.5002, 15.61221], [-0.067835, 4.398361, 15.424129], [2.405198, 10.312229, 16.716], [1.1686, 6.214936, 16.559239], [-0.065623, 4.551415, 17.855351], [-0.068031, 8.035337, 17.675126], [2.381746, 2.967605, 0.659984], [2.383483, 6.447504, 0.473699], [1.149154, 4.785586, 1.776864], [-0.085456, 0.686648, 1.625127], [2.386734, 6.605334, 2.902015], [1.15038, 2.503704, 2.733157], [-0.083548, 0.81933, 4.076613], [2.376427, 4.349585, 3.86437], [3.642879, 8.346615, 13.233656], [1.165825, 4.818291, 13.299203], [-0.07233, 2.950773, 12.078663], [-0.073788, 6.540198, 12.072819], [1.158785, 4.80263, 10.86908], [1.151974, 8.318164, 10.902945], [2.391773, 6.623648, 9.674144], [1.156922, 2.588362, 9.90871], [1.125192, 8.434479, 8.529609], [-0.083264, 4.368193, 8.734337], [1.151707, 2.686225, 7.484591], [1.112206, 6.166325, 7.542764], [2.377527, 4.47224, 6.30066], [2.387799, 8.048828, 6.292174], [1.111528, 6.148472, 5.030579], [1.143334, 2.656983, 5.140518], [2.405713, 6.645988, 14.484388], [4.875476, 10.188434, 14.253949], [3.639536, 8.50051, 15.611249], [2.403525, 4.395853, 15.426784], [4.877196, 10.312358, 16.71544], [3.64012, 6.214848, 16.559772], [2.405716, 4.553748, 17.85715], [2.40544, 8.028922, 17.682548], [4.860186, 2.965678, 0.660176], [4.856784, 6.447798, 0.477561], [3.620894, 4.787214, 1.781832], [2.38407, 0.680252, 1.625533], [4.861877, 6.597313, 2.911423], [3.619955, 2.508673, 2.711512], [2.360207, 0.827611, 4.050086], [4.870393, 4.33758, 3.858359], [-1.29904, 8.348809, 13.222904], [3.639207, 4.816937, 13.296173], [2.396325, 2.955694, 12.081784], [2.396786, 6.536955, 12.079087], [3.62926, 4.807783, 10.866587], [3.621987, 8.316929, 10.90315], [4.865064, 6.609397, 9.663074], [3.625385, 2.597483, 9.930944], [3.658717, 8.431332, 8.52705], [2.385712, 4.388808, 8.733802], [3.627595, 2.74973, 7.528809], [3.667451, 6.161977, 7.540027], [4.87889, 4.46126, 6.299084], [4.933778, 8.026605, 6.289112], [3.66164, 6.143448, 5.032156], [3.620899, 2.737463, 5.088356], [4.876898, 6.648508, 14.482681], [-0.067107, 10.187438, 14.254365], [-1.302428, 8.499545, 15.608038], [4.874662, 4.397452, 15.426001], [-0.066705, 10.313025, 16.714285], [-1.30212, 6.214201, 16.562693], [4.877611, 4.550853, 17.855624], [4.877003, 8.03603, 17.673861], [-0.085655, 2.962579, 0.661153], [-0.087005, 6.449019, 0.478172], [6.094006, 4.7841, 1.770812], [4.85599, 0.677932, 1.625227], [-0.090113, 6.592211, 2.913758], [6.093576, 2.498174, 2.73184], [4.882312, 0.824857, 4.050011], [-0.090394, 4.330155, 3.862482], [1.173889, 8.348345, 13.232753], [6.109979, 4.82015, 13.299308], [4.871888, 2.953349, 12.083689], [4.870698, 6.541291, 12.073808], [6.101155, 4.799978, 10.873302], [-1.317558, 8.319935, 10.888944], [-0.084852, 6.604283, 9.661958], [6.098489, 2.582858, 9.911208], [-1.312609, 8.419939, 8.489971], [4.875232, 4.373359, 8.738025], [6.109493, 2.674709, 7.482556], [6.097298, 6.183751, 7.526311], [-0.087643, 4.461097, 6.297458], [-0.159147, 8.036377, 6.291], [6.093987, 6.169669, 5.049836], [6.10022, 2.645033, 5.142445]]}}, {"cell": "(10-13) twin boundary with one Au", "site": "in place of one Co, 0.0 Å from site 7, with like sites only 2.45 Å apart, 12 neighbours at 2.50–2.61 Å and the next at 3.43", "energy_from_the_grain_eV": -0.094, "dft_version": "0.2.0", "k_mesh": [5, 4, 2], "energy_eV": -500655.23828596366, "stress_GPa": [[-0.5657, -0.043, 0.0231], [-0.043, -1.7676, 0.6541], [0.0231, 0.6541, -3.0717]], "total_site_moment_bohr_magnetons": 180.93, "start_made_by": "relaxation in the learned potential PET-OMat", "start_angstrom": {"symbols": ["Co", "Co", "Co", "Co", "Co", "Co", "Co", "Co", "Co", "Co", "Co", "Co", "Co", "Co", "Co", "Co", "Co", "Au", "Co", "Co", "Co", "Co", "Co", "Co", "Co", "Co", "Co", "Co", "Co", "Co", "Co", "Co", "Co", "Co", "Co", "Co", "Co", "Co", "Co", "Co", "Co", "Co", "Co", "Co", "Co", "Co", "Co", "Co", "Co", "Co", "Co", "Co", "Co", "Co", "Co", "Co", "Co", "Co", "Co", "Co", "Co", "Co", "Co", "Co", "Co", "Co", "Co", "Co", "Co", "Co", "Co", "Co", "Co", "Co", "Co", "Co", "Co", "Co", "Co", "Co", "Co", "Co", "Co", "Co", "Co", "Co", "Co", "Co", "Co", "Co", "Co", "Co", "Co", "Co", "Co", "Co"], "cell": [[7.4136, 0.0, 0.0], [-1.2356, 7.573413, 0.0], [-1.215007, 3.408036, 18.323157]], "positions": [[-0.097022, 6.690039, 14.51309], [2.405647, 10.194656, 14.249265], [1.178649, 8.491567, 15.636717], [-0.09516, 4.386491, 15.498272], [2.409952, 10.303535, 16.745691], [1.170162, 6.220155, 16.57462], [-0.06637, 4.549925, 17.895858], [-0.066155, 8.033222, 17.694631], [2.385468, 2.960208, 0.691066], [2.386346, 6.448164, 0.504394], [1.148723, 4.779317, 1.808061], [-0.088011, 0.687904, 1.645055], [2.38542, 6.597124, 2.944584], [1.149555, 2.499748, 2.746008], [-0.086586, 0.805253, 4.114369], [2.383478, 4.345313, 3.878806], [3.647868, 8.37152, 13.214184], [1.166711, 4.804176, 13.284984], [-0.104253, 2.8933, 12.008811], [-0.11154, 6.610168, 12.012981], [1.159712, 4.817835, 10.746861], [1.154313, 8.327235, 10.85639], [2.397047, 6.62496, 9.614879], [1.158309, 2.587909, 9.862413], [1.158906, 8.410862, 8.441127], [-0.083116, 4.386808, 8.692984], [1.159894, 2.671915, 7.460689], [1.156438, 6.189735, 7.498198], [2.388612, 4.451303, 6.288769], [2.389037, 8.034059, 6.281909], [1.150636, 6.169928, 5.056869], [1.144997, 2.640909, 5.140039], [2.439955, 6.688184, 14.510602], [4.874016, 10.202803, 14.253131], [3.643379, 8.508362, 15.627504], [2.433192, 4.38533, 15.497955], [4.871688, 10.309595, 16.750086], [3.645113, 6.226483, 16.580971], [2.407762, 4.550216, 17.894613], [2.406647, 8.035497, 17.697503], [4.856926, 2.960497, 0.69424], [4.854499, 6.450424, 0.505037], [3.620464, 4.778234, 1.809581], [2.385058, 0.685367, 1.6466], [4.856119, 6.596784, 2.945061], [3.620145, 2.499546, 2.748228], [2.384733, 0.805724, 4.114344], [4.854346, 4.34483, 3.881857], [-1.308552, 8.357698, 13.211603], [3.704047, 4.83706, 13.302785], [2.425476, 2.883364, 12.013026], [2.441247, 6.608746, 12.012908], [3.631858, 4.812401, 10.83909], [3.630317, 8.344485, 10.863425], [4.860587, 6.616063, 9.627679], [3.632757, 2.596709, 9.877853], [3.630452, 8.410452, 8.44464], [2.401954, 4.387812, 8.693672], [3.633626, 2.670128, 7.466392], [3.629054, 6.191712, 7.498666], [4.859399, 4.450113, 6.294609], [4.859187, 8.035437, 6.281088], [3.621996, 6.168781, 5.057446], [3.615763, 2.640471, 5.144256], [4.874693, 6.663262, 14.492949], [-0.065074, 10.099242, 14.32547], [-1.313935, 8.494127, 15.637372], [4.8744, 4.401553, 15.44505], [-0.066516, 10.299522, 16.762683], [-1.306298, 6.220447, 16.581854], [4.875865, 4.547263, 17.888559], [4.873974, 8.040498, 17.700034], [-0.088057, 2.961331, 0.69345], [-0.089326, 6.448486, 0.505965], [6.09031, 4.779133, 1.811036], [4.85676, 0.687772, 1.64561], [-0.086333, 6.597545, 2.944881], [6.091634, 2.500338, 2.749136], [4.855688, 0.80542, 4.11463], [-0.087461, 4.345688, 3.878788], [1.177323, 8.341793, 13.215249], [6.043229, 4.84194, 13.302154], [4.870157, 2.963504, 12.059408], [4.867648, 6.573712, 12.04491], [6.100203, 4.817726, 10.837745], [-1.319825, 8.330896, 10.854517], [-0.081719, 6.621283, 9.610547], [6.096977, 2.605103, 9.87445], [-1.316991, 8.411661, 8.442107], [4.865761, 4.388825, 8.707295], [6.100333, 2.670671, 7.464709], [6.096105, 6.19139, 7.498946], [-0.083098, 4.451591, 6.288473], [-0.082922, 8.034593, 6.282152], [6.092324, 6.169074, 5.057699], [6.088046, 2.641046, 5.143417]]}, "relaxed_by_dft_angstrom": {"symbols": ["Co", "Co", "Co", "Co", "Co", "Co", "Co", "Co", "Co", "Co", "Co", "Co", "Co", "Co", "Co", "Co", "Co", "Au", "Co", "Co", "Co", "Co", "Co", "Co", "Co", "Co", "Co", "Co", "Co", "Co", "Co", "Co", "Co", "Co", "Co", "Co", "Co", "Co", "Co", "Co", "Co", "Co", "Co", "Co", "Co", "Co", "Co", "Co", "Co", "Co", "Co", "Co", "Co", "Co", "Co", "Co", "Co", "Co", "Co", "Co", "Co", "Co", "Co", "Co", "Co", "Co", "Co", "Co", "Co", "Co", "Co", "Co", "Co", "Co", "Co", "Co", "Co", "Co", "Co", "Co", "Co", "Co", "Co", "Co", "Co", "Co", "Co", "Co", "Co", "Co", "Co", "Co", "Co", "Co", "Co", "Co"], "cell": [[7.4136, 0.0, 0.0], [-1.2356, 7.573413, 0.0], [-1.215007, 3.408036, 18.323157]], "positions": [[-0.107106, 6.691709, 14.514918], [2.410695, 10.186068, 14.253133], [1.179526, 8.496662, 15.631887], [-0.09202, 4.38863, 15.484683], [2.406358, 10.310039, 16.734025], [1.168911, 6.219932, 16.586639], [-0.064539, 4.558328, 17.889207], [-0.066837, 8.035119, 17.695227], [2.385849, 2.966348, 0.693028], [2.387768, 6.449909, 0.506917], [1.148952, 4.788031, 1.801156], [-0.087771, 0.689945, 1.649173], [2.384844, 6.601712, 2.943596], [1.149775, 2.503354, 2.749731], [-0.086315, 0.810417, 4.113908], [2.382965, 4.350462, 3.880326], [3.645781, 8.36304, 13.211783], [1.1666, 4.784045, 13.287514], [-0.110365, 2.886755, 12.020572], [-0.106356, 6.582216, 12.022454], [1.159885, 4.806854, 10.750194], [1.153106, 8.31075, 10.847134], [2.401386, 6.622963, 9.60671], [1.159869, 2.583934, 9.874909], [1.159843, 8.41358, 8.441285], [-0.081489, 4.389328, 8.698576], [1.161831, 2.67631, 7.465696], [1.157517, 6.195251, 7.500207], [2.390632, 4.456329, 6.288812], [2.387828, 8.04035, 6.283001], [1.150049, 6.17777, 5.060829], [1.14488, 2.64925, 5.139768], [2.44713, 6.684745, 14.515229], [4.868186, 10.193928, 14.25151], [3.644064, 8.514802, 15.628746], [2.428954, 4.386354, 15.48553], [4.872907, 10.316976, 16.738197], [3.645021, 6.228355, 16.584383], [2.405318, 4.555391, 17.889065], [2.406674, 8.036891, 17.703161], [4.856893, 2.961767, 0.694616], [4.854339, 6.454713, 0.507075], [3.62113, 4.782531, 1.808594], [2.384638, 0.687679, 1.649398], [4.856589, 6.602457, 2.940008], [3.620334, 2.503937, 2.75023], [2.384591, 0.811232, 4.114686], [4.854763, 4.350645, 3.882211], [-1.314803, 8.339558, 13.204605], [3.706112, 4.832278, 13.302176], [2.433827, 2.876465, 12.029298], [2.43579, 6.584658, 12.022033], [3.636635, 4.801046, 10.838458], [3.637706, 8.34317, 10.86175], [4.860271, 6.606857, 9.629439], [3.627647, 2.590597, 9.880489], [3.631684, 8.41048, 8.444309], [2.401087, 4.390727, 8.701252], [3.636376, 2.672397, 7.46641], [3.630297, 6.200254, 7.496467], [4.859814, 4.454869, 6.293575], [4.860129, 8.040444, 6.280733], [3.621419, 6.177085, 5.060492], [3.616181, 2.648481, 5.142222], [4.874293, 6.673454, 14.499654], [-0.065407, 10.081559, 14.310886], [-1.315585, 8.506464, 15.633738], [4.87379, 4.403674, 15.44751], [-0.065125, 10.302096, 16.763194], [-1.307757, 6.22052, 16.587308], [4.875093, 4.551708, 17.886415], [4.873589, 8.041252, 17.705305], [-0.088721, 2.965277, 0.692273], [-0.091219, 6.451766, 0.507871], [6.090715, 4.782662, 1.808531], [4.85579, 0.689072, 1.650557], [-0.085456, 6.602513, 2.943267], [6.091472, 2.504251, 2.750446], [4.855772, 0.810169, 4.114785], [-0.086851, 4.350946, 3.879883], [1.178802, 8.318938, 13.216399], [6.040096, 4.837181, 13.300924], [4.869484, 2.956821, 12.052897], [4.866674, 6.558755, 12.047144], [6.094427, 4.805047, 10.836436], [-1.323253, 8.317019, 10.842115], [-0.083693, 6.617734, 9.60061], [6.099597, 2.59965, 9.875009], [-1.313753, 8.412354, 8.438524], [4.865365, 4.387177, 8.701039], [6.101918, 2.673064, 7.462797], [6.09583, 6.197946, 7.496665], [-0.083849, 4.456714, 6.288643], [-0.081526, 8.041499, 6.285347], [6.092467, 6.177536, 5.060402], [6.088016, 2.649008, 5.140352]]}}, {"cell": "(10-13) twin boundary with one Au", "site": "in place of one Co, 0.1 Å from site 1, with like sites only 2.33 Å apart, 11 neighbours at 2.46–2.56 Å and the next at 3.34", "energy_from_the_grain_eV": 0.065, "dft_version": "0.2.0", "k_mesh": [5, 4, 2], "energy_eV": -500655.08481521695, "stress_GPa": [[-0.2787, -0.0457, 0.0155], [-0.0457, -2.1228, 0.2924], [0.0155, 0.2924, -2.907]], "total_site_moment_bohr_magnetons": 180.77, "start_made_by": "relaxation in the learned potential PET-OMat", "start_angstrom": {"symbols": ["Co", "Co", "Co", "Co", "Co", "Co", "Co", "Co", "Co", "Co", "Co", "Co", "Co", "Co", "Co", "Co", "Co", "Co", "Co", "Co", "Co", "Co", "Co", "Co", "Co", "Co", "Co", "Co", "Co", "Co", "Co", "Co", "Co", "Co", "Co", "Co", "Co", "Co", "Co", "Co", "Co", "Co", "Co", "Co", "Co", "Co", "Co", "Co", "Co", "Co", "Co", "Co", "Co", "Co", "Co", "Co", "Co", "Co", "Co", "Co", "Co", "Co", "Co", "Au", "Co", "Co", "Co", "Co", "Co", "Co", "Co", "Co", "Co", "Co", "Co", "Co", "Co", "Co", "Co", "Co", "Co", "Co", "Co", "Co", "Co", "Co", "Co", "Co", "Co", "Co", "Co", "Co", "Co", "Co", "Co", "Co"], "cell": [[7.4136, 0.0, 0.0], [-1.2356, 7.573413, 0.0], [-1.215007, 3.408036, 18.323157]], "positions": [[-0.066084, 6.658838, 14.47938], [2.403895, 10.19708, 14.247548], [1.168784, 8.500029, 15.612151], [-0.06772, 4.402322, 15.416667], [2.404925, 10.309127, 16.717878], [1.1688, 6.216974, 16.548278], [-0.067183, 4.543832, 17.857303], [-0.067636, 8.035439, 17.66368], [2.380841, 2.952744, 0.659139], [2.383405, 6.442509, 0.470055], [1.147274, 4.770724, 1.77831], [-0.086642, 0.68459, 1.615654], [2.383789, 6.580911, 2.917085], [1.14736, 2.494921, 2.726315], [-0.084945, 0.786566, 4.09207], [2.361551, 4.376966, 3.844402], [3.642725, 8.363034, 13.218097], [1.165343, 4.837092, 13.304906], [-0.073223, 2.969821, 12.073477], [-0.073927, 6.557151, 12.066424], [1.154399, 4.81768, 10.86323], [1.147645, 8.335853, 10.894234], [2.39144, 6.635129, 9.659518], [1.157631, 2.599051, 9.905811], [1.153282, 8.411197, 8.474618], [-0.080131, 4.380654, 8.723879], [1.168515, 2.677669, 7.475581], [1.141357, 6.190145, 7.534852], [2.357113, 4.497131, 6.348105], [2.390413, 7.919457, 6.33905], [1.144082, 6.156821, 5.055743], [1.070367, 2.643982, 5.130965], [2.40524, 6.657553, 14.480583], [4.876186, 10.196703, 14.246164], [3.63962, 8.499674, 15.612309], [2.403185, 4.401141, 15.417093], [4.875961, 10.308398, 16.715819], [3.640586, 6.216356, 16.548155], [2.40532, 4.544693, 17.857278], [2.40475, 8.032788, 17.665433], [4.860311, 2.952, 0.658672], [4.857529, 6.442393, 0.470628], [3.621535, 4.77244, 1.775642], [2.381991, 0.67536, 1.608352], [4.864768, 6.58094, 2.917623], [3.620968, 2.488441, 2.66713], [2.348666, 0.741546, 4.059709], [4.88118, 4.378395, 3.84475], [-1.299512, 8.364388, 13.211055], [3.637701, 4.837235, 13.306372], [2.39315, 2.976173, 12.087349], [2.396644, 6.55671, 12.068064], [3.631501, 4.826433, 10.868401], [3.628997, 8.337944, 10.897863], [4.865237, 6.634062, 9.656564], [3.629171, 2.599659, 9.961963], [3.631342, 8.41213, 8.473337], [2.381031, 4.411743, 8.759276], [3.629614, 2.720278, 7.653891], [3.633658, 6.186611, 7.539367], [4.895302, 4.496289, 6.347093], [4.85543, 8.033691, 6.289946], [3.626399, 6.14577, 5.06031], [3.620406, 2.588767, 5.20975], [4.877303, 6.658338, 14.480033], [-0.068708, 10.196705, 14.246399], [-1.302238, 8.499724, 15.609222], [4.875351, 4.40199, 15.416776], [-0.066883, 10.309271, 16.71706], [-1.301797, 6.217945, 16.550227], [4.878412, 4.543403, 17.857544], [4.87657, 8.034688, 17.662126], [-0.086273, 2.954357, 0.664464], [-0.089076, 6.443321, 0.469803], [6.093233, 4.764518, 1.774795], [4.858617, 0.67421, 1.608045], [-0.091118, 6.583423, 2.912045], [6.092172, 2.492021, 2.726901], [4.892027, 0.734641, 4.063579], [-0.088631, 4.360413, 3.855417], [1.172314, 8.363928, 13.216725], [6.10997, 4.836968, 13.304917], [4.874029, 2.976278, 12.087634], [4.872386, 6.556883, 12.067492], [6.106208, 4.817312, 10.863498], [-1.314569, 8.339033, 10.883612], [-0.082008, 6.618761, 9.654292], [6.100371, 2.597501, 9.905648], [-1.313986, 8.42349, 8.462481], [4.881056, 4.409745, 8.757929], [6.089769, 2.673476, 7.4733], [6.105642, 6.209197, 7.522214], [-0.085717, 4.457475, 6.304598], [-0.077837, 8.043406, 6.289763], [6.097626, 6.176737, 5.061023], [6.169213, 2.639681, 5.130368]]}, "relaxed_by_dft_angstrom": {"symbols": ["Co", "Co", "Co", "Co", "Co", "Co", "Co", "Co", "Co", "Co", "Co", "Co", "Co", "Co", "Co", "Co", "Co", "Co", "Co", "Co", "Co", "Co", "Co", "Co", "Co", "Co", "Co", "Co", "Co", "Co", "Co", "Co", "Co", "Co", "Co", "Co", "Co", "Co", "Co", "Co", "Co", "Co", "Co", "Co", "Co", "Co", "Co", "Co", "Co", "Co", "Co", "Co", "Co", "Co", "Co", "Co", "Co", "Co", "Co", "Co", "Co", "Co", "Co", "Au", "Co", "Co", "Co", "Co", "Co", "Co", "Co", "Co", "Co", "Co", "Co", "Co", "Co", "Co", "Co", "Co", "Co", "Co", "Co", "Co", "Co", "Co", "Co", "Co", "Co", "Co", "Co", "Co", "Co", "Co", "Co", "Co"], "cell": [[7.4136, 0.0, 0.0], [-1.2356, 7.573413, 0.0], [-1.215007, 3.408036, 18.323157]], "positions": [[-0.06621, 6.652184, 14.479444], [2.404213, 10.191201, 14.246155], [1.168256, 8.492932, 15.611649], [-0.067551, 4.397756, 15.417101], [2.404918, 10.299304, 16.726292], [1.16837, 6.211634, 16.547746], [-0.06696, 4.535574, 17.862496], [-0.067312, 8.033511, 17.66263], [2.379449, 2.943909, 0.666691], [2.381719, 6.44052, 0.468517], [1.149344, 4.758071, 1.789061], [-0.088363, 0.677084, 1.624441], [2.386975, 6.570752, 2.924156], [1.141635, 2.491645, 2.723928], [-0.085461, 0.782285, 4.098161], [2.361292, 4.375132, 3.849884], [3.642694, 8.355746, 13.219036], [1.165831, 4.829789, 13.301093], [-0.072702, 2.963902, 12.073099], [-0.073918, 6.554242, 12.066572], [1.156431, 4.811926, 10.866017], [1.146582, 8.336036, 10.891286], [2.394098, 6.63337, 9.65118], [1.15705, 2.604702, 9.904999], [1.155363, 8.427419, 8.473433], [-0.080687, 4.390497, 8.725844], [1.163347, 2.686262, 7.470916], [1.141721, 6.206182, 7.535691], [2.356685, 4.50689, 6.338017], [2.389387, 7.898461, 6.31914], [1.139561, 6.175943, 5.055708], [1.070806, 2.657004, 5.132342], [2.40543, 6.648537, 14.481579], [4.876741, 10.190796, 14.246111], [3.640092, 8.492883, 15.611552], [2.40336, 4.395362, 15.416279], [4.876349, 10.304518, 16.714929], [3.639664, 6.212217, 16.546879], [2.40581, 4.54004, 17.859049], [2.40423, 8.028288, 17.664744], [4.861187, 2.942874, 0.665828], [4.858291, 6.440446, 0.467018], [3.620488, 4.76979, 1.774966], [2.381034, 0.667255, 1.612314], [4.865773, 6.568086, 2.92355], [3.621053, 2.490265, 2.661743], [2.359078, 0.750601, 4.067815], [4.879386, 4.375186, 3.849047], [-1.298916, 8.358043, 13.210788], [3.638396, 4.827802, 13.303453], [2.393246, 2.971754, 12.091812], [2.396539, 6.552828, 12.064483], [3.630849, 4.822155, 10.867217], [3.628948, 8.336517, 10.893126], [4.861403, 6.634315, 9.652504], [3.628219, 2.603151, 9.968652], [3.632169, 8.430298, 8.471281], [2.380786, 4.417546, 8.752987], [3.631527, 2.745693, 7.663531], [3.633531, 6.203769, 7.537155], [4.894627, 4.500394, 6.334675], [4.859545, 8.042569, 6.289892], [3.627386, 6.180872, 5.057335], [3.617992, 2.604973, 5.207714], [4.876847, 6.650762, 14.479358], [-0.068966, 10.190334, 14.246294], [-1.302692, 8.49238, 15.608683], [4.874245, 4.39711, 15.41556], [-0.066642, 10.304422, 16.715984], [-1.302176, 6.212481, 16.548616], [4.877743, 4.538885, 17.858604], [4.875977, 8.032741, 17.661214], [-0.085375, 2.950118, 0.656177], [-0.08851, 6.437641, 0.471411], [6.092263, 4.754119, 1.785854], [4.860528, 0.668692, 1.607137], [-0.096242, 6.577484, 2.908257], [6.09902, 2.491828, 2.723637], [4.881329, 0.752967, 4.064479], [-0.089046, 4.366002, 3.862432], [1.17324, 8.356342, 13.217657], [6.111343, 4.830294, 13.300391], [4.876405, 2.97264, 12.091845], [4.873222, 6.552023, 12.065464], [6.104625, 4.811999, 10.864997], [-1.316018, 8.338294, 10.881049], [-0.079411, 6.624996, 9.654785], [6.099546, 2.601826, 9.904246], [-1.311254, 8.426313, 8.46381], [4.882251, 4.416844, 8.750419], [6.100423, 2.680566, 7.467273], [6.105579, 6.221664, 7.525987], [-0.084374, 4.476718, 6.311941], [-0.081239, 8.054791, 6.288265], [6.097181, 6.191127, 5.065312], [6.16415, 2.654889, 5.130406]]}}, {"cell": "clean Σ7(0001) twist boundary", "dft_version": "0.2.0", "k_mesh": [5, 5, 2], "energy_eV": -431046.17620130535, "stress_GPa": [[-1.3442, -0.006, 0.0108], [-0.006, -1.329, -0.0313], [0.0108, -0.0313, -3.2466]], "total_site_moment_bohr_magnetons": 160.09, "start_made_by": "relaxation in the learned potential PET-OMat", "start_angstrom": {"symbols": ["Co", "Co", "Co", "Co", "Co", "Co", "Co", "Co", "Co", "Co", "Co", "Co", "Co", "Co", "Co", "Co", "Co", "Co", "Co", "Co", "Co", "Co", "Co", "Co", "Co", "Co", "Co", "Co", "Co", "Co", "Co", "Co", "Co", "Co", "Co", "Co", "Co", "Co", "Co", "Co", "Co", "Co", "Co", "Co", "Co", "Co", "Co", "Co", "Co", "Co", "Co", "Co", "Co", "Co", "Co", "Co", "Co", "Co", "Co", "Co", "Co", "Co", "Co", "Co", "Co", "Co", "Co", "Co", "Co", "Co", "Co", "Co", "Co", "Co", "Co", "Co", "Co", "Co", "Co", "Co", "Co", "Co", "Co", "Co"], "cell": [[6.178, 2.140122, 0.0], [1.2356, 6.420366, 0.0], [1.2356, -3.56687, 24.167073]], "positions": [[3.109958, 3.232717, 21.205928], [8.099019, 4.728176, 19.216501], [3.102737, -1.06841, 21.168282], [1.842533, -1.735277, 19.167559], [4.30839, 1.082923, 21.205928], [3.066512, 0.329176, 19.167559], [5.570951, 3.195693, 21.205928], [4.329766, 2.503778, 19.193029], [5.565366, -1.063092, 21.180393], [5.607125, 4.547676, 19.216501], [6.792076, 1.072266, 21.168282], [5.461155, 0.375604, 19.216501], [8.036886, 3.227232, 21.168282], [6.844653, 2.497068, 19.167559], [0.62075, 0.366037, 1.018913], [8.038783, 4.641519, 23.182431], [1.853599, 2.504658, 1.017459], [1.856845, -1.771724, 23.183884], [3.093213, 4.64079, 1.018913], [3.09092, 0.359794, 23.183884], [4.332936, 6.784751, 1.018913], [4.329766, 2.503778, 23.198662], [4.329766, 2.503778, 1.002681], [4.326596, -1.777195, 23.182431], [5.568612, 4.647761, 1.017459], [5.56632, 0.366766, 23.182431], [6.802687, 6.77928, 1.017459], [6.805933, 2.502897, 23.183884], [0.560513, 0.27938, 4.984842], [5.549575, 1.774838, 2.995415], [1.814879, 2.510487, 5.033784], [0.622646, 1.780323, 3.033061], [3.198378, 4.631952, 4.984842], [1.867456, 3.935289, 3.033061], [3.052408, 0.459879, 4.984842], [3.094166, 6.070648, 3.02095], [4.329766, 2.503778, 5.008314], [3.088582, 1.811862, 2.995415], [5.593021, 4.678379, 5.033784], [4.351142, 3.924633, 2.995415], [6.816999, 6.742833, 5.033784], [5.556796, 6.075965, 3.033061], [1.35106, -1.677017, 15.078952], [6.196111, 0.234161, 17.068379], [4.862754, 3.838095, 15.116598], [3.460077, 3.582513, 17.117321], [7.140845, 2.893567, 15.078952], [5.698824, 2.717583, 17.117321], [3.261794, -0.125582, 15.078952], [1.858566, -0.349718, 17.091851], [6.800966, 5.357274, 15.104486], [4.126539, -1.165478, 17.068379], [2.90772, 2.2982, 15.116598], [7.609048, 4.162406, 17.068379], [5.218825, 1.375039, 15.116598], [3.830398, 1.211237, 17.117321], [2.564355, 4.742569, 11.098894], [6.095178, 0.264987, 13.102449], [4.855951, 3.824851, 11.100347], [3.448776, 3.620003, 13.100996], [7.151322, 2.913273, 11.098894], [5.736941, 2.708625, 13.100996], [3.273622, -0.144509, 11.098894], [1.858566, -0.349718, 13.086218], [6.800966, 5.357274, 11.115126], [5.38591, 5.152064, 13.102449], [2.922591, 2.298931, 11.100347], [1.508211, 2.094282, 13.102449], [5.210756, 1.387552, 11.100347], [3.803581, 1.182705, 13.100996], [2.463421, 4.773394, 7.132964], [7.308473, 6.684573, 9.122391], [4.829134, 3.796319, 7.084023], [3.440708, 3.632517, 9.084745], [1.050484, 0.84515, 7.132964], [5.751812, 2.709356, 9.084745], [4.532993, 6.173033, 7.132964], [1.858566, -0.349718, 9.096857], [6.800966, 5.357274, 7.109492], [5.397738, 5.133138, 9.122391], [2.960709, 2.289972, 7.084023], [1.518688, 2.113989, 9.122391], [5.199456, 1.425042, 7.084023], [3.796779, 1.169461, 9.084745]]}, "relaxed_by_dft_angstrom": {"symbols": ["Co", "Co", "Co", "Co", "Co", "Co", "Co", "Co", "Co", "Co", "Co", "Co", "Co", "Co", "Co", "Co", "Co", "Co", "Co", "Co", "Co", "Co", "Co", "Co", "Co", "Co", "Co", "Co", "Co", "Co", "Co", "Co", "Co", "Co", "Co", "Co", "Co", "Co", "Co", "Co", "Co", "Co", "Co", "Co", "Co", "Co", "Co", "Co", "Co", "Co", "Co", "Co", "Co", "Co", "Co", "Co", "Co", "Co", "Co", "Co", "Co", "Co", "Co", "Co", "Co", "Co", "Co", "Co", "Co", "Co", "Co", "Co", "Co", "Co", "Co", "Co", "Co", "Co", "Co", "Co", "Co", "Co", "Co", "Co"], "cell": [[6.178, 2.140122, 0.0], [1.2356, 6.420366, 0.0], [1.2356, -3.56687, 24.167073]], "positions": [[3.113488, 3.237392, 21.178122], [8.104955, 4.732617, 19.207993], [3.109112, -1.064983, 21.14821], [1.845696, -1.74068, 19.164713], [4.302576, 1.083643, 21.178122], [3.06961, 0.334617, 19.164713], [5.573234, 3.190298, 21.178122], [4.329766, 2.503778, 19.206269], [5.565366, -1.063092, 21.175832], [5.608003, 4.540315, 19.207993], [6.791856, 1.065032, 21.14821], [5.454341, 0.378523, 19.207993], [8.030731, 3.231041, 21.14821], [6.838393, 2.497031, 19.164713], [0.619379, 0.366729, 1.002921], [8.040153, 4.640826, 23.198422], [1.853692, 2.502887, 0.995248], [1.855358, -1.77269, 23.206095], [3.093298, 4.639257, 1.002921], [3.0925, 0.358989, 23.206095], [4.334221, 6.785591, 1.002921], [4.329766, 2.503778, 23.218346], [4.329766, 2.503778, 0.982997], [4.325311, -1.778036, 23.198422], [5.567032, 4.648567, 0.995248], [5.566234, 0.368299, 23.198422], [6.804175, 6.780246, 0.995248], [6.805841, 2.504668, 23.206095], [0.554578, 0.274939, 4.99335], [5.546044, 1.770163, 3.023222], [1.821139, 2.510525, 5.03663], [0.628802, 1.776515, 3.053133], [3.205192, 4.629032, 4.99335], [1.867677, 3.942524, 3.053133], [3.051529, 0.467241, 4.99335], [3.094166, 6.070648, 3.025511], [4.329766, 2.503778, 4.995074], [3.086298, 1.817257, 3.023222], [5.589923, 4.672939, 5.03663], [4.356956, 3.923913, 3.023222], [6.813837, 6.748235, 5.03663], [5.55042, 6.072539, 3.053133], [1.356725, -1.678507, 15.106758], [6.203522, 0.234343, 17.076887], [4.869883, 3.839346, 15.13667], [3.459219, 3.588715, 17.120167], [7.136722, 2.889405, 15.106758], [5.704623, 2.715225, 17.120167], [3.260251, -0.119931, 15.106758], [1.858566, -0.349718, 17.078611], [6.800966, 5.357274, 15.109048], [4.122676, -1.15915, 17.076887], [2.903072, 2.303748, 15.13667], [7.6055, 4.155896, 17.076887], [5.216344, 1.368239, 15.13667], [3.825457, 1.207394, 17.120167], [2.563706, 4.741177, 11.114885], [6.095826, 0.266379, 13.086458], [4.854928, 3.8263, 11.122559], [3.44701, 3.619842, 13.078785], [7.15044, 2.914531, 11.114885], [5.737685, 2.710235, 13.078785], [3.275152, -0.144374, 11.114885], [1.858566, -0.349718, 13.066533], [6.800966, 5.357274, 11.13481], [5.384381, 5.15193, 13.086458], [2.921848, 2.29732, 11.122559], [1.509092, 2.093025, 13.086458], [5.212523, 1.387713, 11.122559], [3.804604, 1.181256, 13.078785], [2.45601, 4.773212, 7.124457], [7.302807, 6.686062, 9.094585], [4.834076, 3.800162, 7.081176], [3.443188, 3.639317, 9.064674], [1.054032, 0.851659, 7.124457], [5.756461, 2.703808, 9.064674], [4.536856, 6.166706, 7.124457], [1.858566, -0.349718, 9.092295], [6.800966, 5.357274, 7.122733], [5.399281, 5.127486, 9.094585], [2.95491, 2.292331, 7.081176], [1.52281, 2.118151, 9.094585], [5.200313, 1.418841, 7.081176], [3.78965, 1.168209, 9.064674]]}}, {"cell": "Σ7(0001) twist boundary with one Au", "site": "in place of one Co, 0.2 Å from site 1, with like sites only 2.26 Å apart, 10 neighbours at 2.41–2.60 Å and the next at 2.91", "energy_from_the_grain_eV": 0.057, "dft_version": "0.2.0", "k_mesh": [5, 5, 2], "energy_eV": -439077.1642182252, "stress_GPa": [[-2.9649, 0.0139, 0.3044], [0.0139, -3.0376, 0.4464], [0.3044, 0.4464, -4.9836]], "total_site_moment_bohr_magnetons": 157.92, "start_made_by": "relaxation in the learned potential PET-OMat", "start_angstrom": {"symbols": ["Co", "Co", "Co", "Co", "Co", "Co", "Co", "Co", "Co", "Co", "Co", "Co", "Co", "Co", "Co", "Co", "Co", "Co", "Co", "Co", "Co", "Co", "Co", "Co", "Co", "Co", "Co", "Co", "Au", "Co", "Co", "Co", "Co", "Co", "Co", "Co", "Co", "Co", "Co", "Co", "Co", "Co", "Co", "Co", "Co", "Co", "Co", "Co", "Co", "Co", "Co", "Co", "Co", "Co", "Co", "Co", "Co", "Co", "Co", "Co", "Co", "Co", "Co", "Co", "Co", "Co", "Co", "Co", "Co", "Co", "Co", "Co", "Co", "Co", "Co", "Co", "Co", "Co", "Co", "Co", "Co", "Co", "Co", "Co"], "cell": [[6.178, 2.140122, 0.0], [1.2356, 6.420366, 0.0], [1.2356, -3.56687, 24.167073]], "positions": [[3.16803, 3.295832, 21.165859], [8.15325, 4.781944, 19.189906], [3.170377, -1.011095, 21.140351], [1.911349, -1.703078, 19.153737], [4.35702, 1.141774, 21.168922], [3.110536, 0.369696, 19.17403], [5.627505, 3.249333, 21.163659], [4.370181, 2.554256, 19.204783], [5.627637, -0.997651, 21.164397], [5.689923, 4.603099, 19.208105], [6.858721, 1.126378, 21.13729], [5.520675, 0.46569, 19.216432], [8.088395, 3.293252, 21.138916], [6.886329, 2.556286, 19.166545], [0.686074, 0.433559, 0.969544], [8.101059, 4.704456, 23.17879], [1.92115, 2.574444, 0.966635], [1.91799, -1.709514, 23.187081], [3.165072, 4.706224, 0.972814], [3.153732, 0.422291, 23.183871], [4.403093, 6.854435, 0.971956], [4.391773, 2.567308, 23.197154], [4.392317, 2.56971, 0.956532], [4.388388, -1.714754, 23.175577], [5.630036, 4.714793, 0.963658], [5.628807, 0.431086, 23.17482], [6.870518, 6.847209, 0.963653], [6.867092, 2.567872, 23.183214], [0.663952, 0.387494, 5.079196], [5.594806, 1.829802, 2.960978], [1.92418, 2.65316, 5.005535], [0.69643, 1.87984, 2.981959], [3.296762, 4.666084, 4.983563], [1.944814, 4.021314, 3.011145], [3.23674, 0.521153, 4.979371], [3.191035, 6.13044, 2.957298], [4.318476, 2.55732, 4.986404], [3.145447, 1.882527, 2.994094], [5.598601, 4.781289, 5.025872], [4.421742, 3.982304, 2.996196], [6.85615, 6.754745, 5.010569], [5.625995, 6.135182, 3.005701], [1.304045, -1.731038, 15.128057], [6.149911, 0.152169, 17.081772], [4.816171, 3.773403, 15.155581], [3.40447, 3.538089, 17.125059], [7.084524, 2.836205, 15.123315], [5.675166, 2.652601, 17.138569], [3.207847, -0.172288, 15.123548], [1.812011, -0.390877, 17.086856], [6.741584, 5.295643, 15.127453], [4.041293, -1.231126, 17.076901], [2.845971, 2.247407, 15.153501], [7.557305, 4.108116, 17.10201], [5.168913, 1.310219, 15.152883], [3.792348, 1.169259, 17.119168], [2.495252, 4.663916, 11.153158], [6.038217, 0.205216, 13.117965], [4.788632, 3.776586, 11.157442], [3.389559, 3.560467, 13.109005], [7.089437, 2.852099, 11.160193], [5.678023, 2.65068, 13.102325], [3.219772, -0.206648, 11.153961], [1.800595, -0.411384, 13.091631], [6.731597, 5.30039, 11.172004], [5.32593, 5.091012, 13.117919], [2.875137, 2.234164, 11.160993], [1.452078, 2.035553, 13.110263], [5.152003, 1.315374, 11.162167], [3.746589, 1.122186, 13.109317], [2.41081, 4.680531, 7.118919], [7.238577, 6.629665, 9.105907], [4.792882, 3.748003, 7.08546], [3.383525, 3.570547, 9.075247], [0.959818, 0.769545, 7.411092], [5.648412, 2.630792, 9.152854], [4.421114, 6.099683, 7.126169], [1.807373, -0.448817, 9.182079], [6.750824, 5.28771, 7.123272], [5.342598, 5.06865, 9.101736], [2.879827, 2.208419, 7.104294], [1.470251, 2.086563, 9.177018], [5.112471, 1.337762, 7.095133], [3.718011, 1.089081, 9.090028]]}, "relaxed_by_dft_angstrom": {"symbols": ["Co", "Co", "Co", "Co", "Co", "Co", "Co", "Co", "Co", "Co", "Co", "Co", "Co", "Co", "Co", "Co", "Co", "Co", "Co", "Co", "Co", "Co", "Co", "Co", "Co", "Co", "Co", "Co", "Au", "Co", "Co", "Co", "Co", "Co", "Co", "Co", "Co", "Co", "Co", "Co", "Co", "Co", "Co", "Co", "Co", "Co", "Co", "Co", "Co", "Co", "Co", "Co", "Co", "Co", "Co", "Co", "Co", "Co", "Co", "Co", "Co", "Co", "Co", "Co", "Co", "Co", "Co", "Co", "Co", "Co", "Co", "Co", "Co", "Co", "Co", "Co", "Co", "Co", "Co", "Co", "Co", "Co", "Co", "Co"], "cell": [[6.178, 2.140122, 0.0], [1.2356, 6.420366, 0.0], [1.2356, -3.56687, 24.167073]], "positions": [[3.159732, 3.296859, 21.179175], [8.151231, 4.783591, 19.187108], [3.166113, -1.012883, 21.150553], [1.904669, -1.702831, 19.139077], [4.354621, 1.138521, 21.185145], [3.108212, 0.364628, 19.175451], [5.619175, 3.249937, 21.181158], [4.364549, 2.559186, 19.205441], [5.622766, -0.997392, 21.172678], [5.690273, 4.598789, 19.212747], [6.855784, 1.126585, 21.144148], [5.511146, 0.464925, 19.212595], [8.085238, 3.292907, 21.148259], [6.889299, 2.551651, 19.17734], [0.685093, 0.443149, 0.966994], [8.101785, 4.707659, 23.173466], [1.920184, 2.577663, 0.985419], [1.91795, -1.703315, 23.175446], [3.159397, 4.720684, 0.98649], [3.15313, 0.425353, 23.179453], [4.401704, 6.861993, 0.992136], [4.389924, 2.573459, 23.186463], [4.396613, 2.582266, 0.974472], [4.38962, -1.709836, 23.168923], [5.636096, 4.722168, 0.981984], [5.628282, 0.436918, 23.169266], [6.869119, 6.859749, 0.989545], [6.867452, 2.570867, 23.18095], [0.684, 0.421894, 5.132632], [5.615186, 1.858631, 2.962295], [1.930996, 2.687347, 5.010674], [0.695416, 1.892632, 2.992784], [3.324523, 4.71949, 4.959294], [1.950584, 4.025891, 2.979871], [3.248991, 0.55351, 4.977037], [3.176142, 6.160296, 2.97305], [4.334951, 2.585765, 4.978233], [3.152267, 1.898245, 2.971062], [5.6298, 4.807319, 5.01369], [4.411724, 4.005221, 2.968164], [6.875661, 6.785226, 4.976791], [5.628279, 6.151436, 2.998296], [1.30398, -1.726165, 15.118236], [6.152948, 0.152808, 17.080888], [4.818128, 3.773531, 15.157363], [3.411005, 3.53771, 17.117834], [7.082559, 2.839488, 15.114928], [5.676113, 2.655823, 17.155939], [3.21072, -0.172015, 15.117231], [1.807177, -0.384808, 17.089928], [6.742412, 5.29747, 15.127587], [4.04221, -1.22204, 17.085119], [2.846509, 2.246544, 15.150818], [7.555815, 4.110317, 17.101053], [5.170922, 1.313669, 15.149521], [3.795885, 1.170699, 17.123933], [2.485131, 4.645295, 11.150793], [6.037416, 0.201752, 13.129899], [4.785524, 3.773087, 11.14159], [3.392607, 3.555107, 13.123719], [7.087174, 2.840824, 11.148663], [5.672156, 2.645191, 13.100617], [3.215245, -0.205296, 11.148702], [1.799139, -0.419492, 13.092011], [6.717305, 5.286324, 11.16831], [5.325391, 5.084774, 13.127175], [2.880492, 2.223411, 11.151715], [1.45457, 2.033692, 13.107306], [5.159057, 1.30165, 11.152373], [3.744781, 1.114307, 13.117356], [2.408239, 4.63714, 7.077002], [7.234612, 6.627011, 9.093566], [4.799801, 3.719775, 7.052434], [3.37983, 3.546927, 9.041513], [0.97173, 0.723516, 7.50699], [5.616724, 2.607021, 9.179254], [4.413577, 6.072732, 7.096393], [1.816729, -0.496327, 9.205277], [6.743551, 5.260779, 7.098396], [5.350696, 5.046923, 9.091585], [2.865807, 2.175253, 7.096378], [1.466026, 2.087765, 9.218582], [5.093318, 1.307168, 7.067195], [3.702348, 1.057524, 9.087412]]}}, {"cell": "Σ7(0001) twist boundary with one Au", "site": "in place of one Co, 0.2 Å from site 2, with like sites only 2.35 Å apart, 13 neighbours at 2.43–3.13 Å and the next at 3.47", "energy_from_the_grain_eV": 0.184, "dft_version": "0.2.0", "k_mesh": [5, 5, 2], "energy_eV": -439077.0357005564, "stress_GPa": [[-3.2178, -0.1108, -0.5228], [-0.1108, -2.977, -0.7226], [-0.5228, -0.7226, -5.0406]], "total_site_moment_bohr_magnetons": 157.87, "start_made_by": "relaxation in the learned potential PET-OMat", "start_angstrom": {"symbols": ["Co", "Co", "Co", "Co", "Co", "Co", "Co", "Co", "Co", "Co", "Co", "Co", "Co", "Co", "Co", "Co", "Co", "Co", "Co", "Co", "Co", "Co", "Co", "Co", "Co", "Co", "Co", "Co", "Co", "Co", "Co", "Co", "Co", "Co", "Co", "Co", "Co", "Co", "Au", "Co", "Co", "Co", "Co", "Co", "Co", "Co", "Co", "Co", "Co", "Co", "Co", "Co", "Co", "Co", "Co", "Co", "Co", "Co", "Co", "Co", "Co", "Co", "Co", "Co", "Co", "Co", "Co", "Co", "Co", "Co", "Co", "Co", "Co", "Co", "Co", "Co", "Co", "Co", "Co", "Co", "Co", "Co", "Co", "Co"], "cell": [[6.178, 2.140122, 0.0], [1.2356, 6.420366, 0.0], [1.2356, -3.56687, 24.167073]], "positions": [[3.026664, 3.162331, 21.169173], [8.013956, 4.674944, 19.228886], [3.015582, -1.133587, 21.134373], [1.757021, -1.792121, 19.176193], [4.216963, 1.011069, 21.16504], [3.011801, 0.299976, 19.153722], [5.489947, 3.117257, 21.163081], [4.261265, 2.45156, 19.206074], [5.466212, -1.142356, 21.166981], [5.490701, 4.479618, 19.190419], [6.69451, 0.987679, 21.1454], [5.374629, 0.295115, 19.197474], [7.942532, 3.153582, 21.138997], [6.769102, 2.425191, 19.161018], [0.509461, 0.257988, 0.97325], [7.936711, 4.553351, 23.175017], [1.747056, 2.394948, 0.96522], [1.754207, -1.862219, 23.186839], [2.97639, 4.530639, 0.974149], [2.989748, 0.268965, 23.183497], [4.21443, 6.681223, 0.973471], [4.228661, 2.41135, 23.194624], [4.216162, 2.392766, 0.962055], [4.221764, -1.869391, 23.176341], [5.45441, 4.54277, 0.962761], [5.461568, 0.274454, 23.18223], [6.690005, 6.683799, 0.960784], [6.702292, 2.414568, 23.187329], [0.492913, 0.120168, 5.020802], [5.440831, 1.665591, 3.003386], [1.783881, 2.369582, 5.029671], [0.532953, 1.645027, 2.976465], [2.930251, 4.403212, 4.933229], [1.710863, 3.813335, 2.998648], [2.840295, 0.324752, 4.998365], [2.96737, 5.932357, 2.992699], [4.197709, 2.313666, 4.984116], [2.971079, 1.685906, 3.01048], [5.444028, 4.55202, 5.077231], [4.209696, 3.793981, 2.965564], [6.692688, 6.719404, 5.028986], [5.428697, 5.99186, 2.968398], [1.448018, -1.609737, 15.126875], [6.2772, 0.318161, 17.11028], [4.965003, 3.923985, 15.142761], [3.551911, 3.655206, 17.134956], [7.229634, 2.961641, 15.118544], [5.767437, 2.789173, 17.108581], [3.352836, -0.049328, 15.127788], [1.926908, -0.303678, 17.082131], [6.902124, 5.437017, 15.1266], [4.236202, -1.091749, 17.090807], [3.006383, 2.380291, 15.151555], [7.709035, 4.209895, 17.060255], [5.308174, 1.443091, 15.156722], [3.895008, 1.244007, 17.132797], [2.675476, 4.861821, 11.152926], [6.201794, 0.359482, 13.113738], [4.974436, 3.933721, 11.162166], [3.551507, 3.713642, 13.100431], [7.274506, 3.024238, 11.157404], [5.841915, 2.799529, 13.102102], [3.392017, -0.03351, 11.149085], [1.967638, -0.259215, 13.096122], [6.930171, 5.465966, 11.162755], [5.494918, 5.247201, 13.10795], [3.036357, 2.398444, 11.162288], [1.614145, 2.186454, 13.115146], [5.328204, 1.484307, 11.156973], [3.910733, 1.272301, 13.107368], [2.653392, 4.964973, 7.1351], [7.442511, 6.804646, 9.095345], [4.938186, 3.891545, 7.342669], [3.534768, 3.759328, 9.152579], [1.171404, 0.953461, 7.107411], [5.903986, 2.80151, 9.143035], [4.741554, 6.372362, 7.167994], [2.006484, -0.217454, 9.121571], [6.955309, 5.48481, 7.151666], [5.53239, 5.265734, 9.151511], [3.04556, 2.459439, 7.100729], [1.640559, 2.222681, 9.115882], [5.358768, 1.546949, 7.098002], [3.921439, 1.314326, 9.09528]]}, "relaxed_by_dft_angstrom": {"symbols": ["Co", "Co", "Co", "Co", "Co", "Co", "Co", "Co", "Co", "Co", "Co", "Co", "Co", "Co", "Co", "Co", "Co", "Co", "Co", "Co", "Co", "Co", "Co", "Co", "Co", "Co", "Co", "Co", "Co", "Co", "Co", "Co", "Co", "Co", "Co", "Co", "Co", "Co", "Au", "Co", "Co", "Co", "Co", "Co", "Co", "Co", "Co", "Co", "Co", "Co", "Co", "Co", "Co", "Co", "Co", "Co", "Co", "Co", "Co", "Co", "Co", "Co", "Co", "Co", "Co", "Co", "Co", "Co", "Co", "Co", "Co", "Co", "Co", "Co", "Co", "Co", "Co", "Co", "Co", "Co", "Co", "Co", "Co", "Co"], "cell": [[6.178, 2.140122, 0.0], [1.2356, 6.420366, 0.0], [1.2356, -3.56687, 24.167073]], "positions": [[3.030819, 3.159383, 21.187268], [8.018023, 4.686006, 19.226036], [3.021011, -1.126729, 21.139179], [1.757839, -1.781641, 19.195531], [4.221245, 1.018448, 21.173418], [3.010335, 0.301617, 19.147422], [5.497282, 3.126451, 21.16961], [4.267333, 2.446872, 19.204426], [5.472027, -1.139477, 21.172026], [5.490193, 4.479835, 19.183115], [6.697806, 0.992494, 21.166132], [5.374826, 0.294005, 19.206169], [7.946056, 3.154129, 21.144344], [6.771289, 2.434067, 19.145296], [0.506042, 0.267086, 0.986123], [7.938758, 4.555276, 23.163144], [1.745042, 2.402222, 0.979714], [1.756051, -1.861572, 23.176313], [2.979908, 4.536485, 0.98902], [2.986748, 0.268987, 23.175621], [4.215091, 6.68109, 0.996235], [4.230221, 2.41152, 23.190565], [4.219314, 2.394727, 0.977761], [4.221821, -1.868752, 23.176093], [5.456996, 4.549709, 0.958746], [5.461422, 0.275097, 23.174968], [6.691812, 6.68239, 0.974251], [6.701385, 2.417231, 23.178127], [0.503703, 0.126551, 5.010477], [5.447268, 1.658675, 2.98978], [1.762004, 2.362969, 5.003864], [0.532596, 1.647067, 2.989989], [2.93722, 4.37475, 4.926489], [1.721013, 3.821681, 2.982968], [2.857949, 0.325107, 5.002403], [2.972828, 5.939992, 2.990286], [4.224599, 2.309361, 4.978604], [2.98099, 1.693967, 2.986986], [5.448951, 4.561861, 5.10038], [4.220372, 3.805929, 2.944842], [6.701081, 6.713821, 5.04644], [5.434244, 5.989764, 2.964433], [1.440049, -1.619511, 15.131677], [6.27513, 0.323554, 17.121113], [4.957714, 3.92355, 15.133611], [3.542683, 3.654845, 17.156583], [7.229037, 2.958713, 15.105173], [5.760613, 2.792258, 17.095777], [3.344915, -0.053067, 15.123289], [1.931127, -0.306624, 17.086166], [6.896177, 5.432992, 15.129133], [4.235682, -1.090219, 17.086239], [3.005789, 2.37803, 15.151712], [7.700385, 4.20787, 17.060357], [5.303189, 1.439654, 15.156916], [3.89243, 1.251062, 17.135237], [2.674081, 4.863746, 11.14719], [6.200748, 0.362966, 13.117773], [4.967718, 3.929695, 11.149996], [3.547425, 3.717584, 13.102267], [7.265826, 3.027034, 11.158713], [5.842022, 2.80099, 13.105489], [3.383022, -0.039951, 11.141473], [1.970245, -0.258623, 13.101714], [6.931619, 5.461765, 11.15486], [5.497231, 5.249538, 13.104847], [3.036965, 2.394581, 11.159021], [1.612039, 2.186771, 13.125989], [5.317268, 1.479134, 11.152387], [3.908736, 1.278524, 13.112172], [2.649008, 4.957151, 7.114551], [7.438754, 6.802623, 9.101571], [4.915539, 3.870512, 7.36635], [3.517913, 3.759571, 9.162703], [1.162534, 0.946012, 7.10349], [5.910822, 2.801011, 9.148698], [4.733149, 6.369209, 7.177189], [2.007266, -0.224263, 9.107188], [6.96147, 5.470778, 7.142159], [5.530209, 5.27297, 9.174058], [3.045581, 2.431322, 7.056908], [1.639756, 2.217504, 9.104264], [5.354833, 1.546976, 7.104376], [3.924794, 1.326308, 9.093341]]}}, {"cell": "Σ7(0001) twist boundary with one Au", "site": "in place of one Co, 0.1 Å from site 3, 12 neighbours at 2.50–2.56 Å and the next at 3.51", "energy_from_the_grain_eV": 0.224, "dft_version": "0.2.0", "k_mesh": [5, 5, 2], "energy_eV": -439076.9973360522, "stress_GPa": [[-3.1561, -0.0048, 0.01], [-0.0048, -3.1433, -0.0312], [0.01, -0.0312, -4.9859]], "total_site_moment_bohr_magnetons": 157.78, "start_made_by": "relaxation in the learned potential PET-OMat", "start_angstrom": {"symbols": ["Co", "Co", "Co", "Co", "Co", "Co", "Co", "Co", "Co", "Co", "Co", "Co", "Co", "Co", "Co", "Co", "Co", "Co", "Co", "Co", "Co", "Co", "Co", "Co", "Co", "Co", "Co", "Co", "Co", "Co", "Co", "Co", "Co", "Co", "Co", "Co", "Au", "Co", "Co", "Co", "Co", "Co", "Co", "Co", "Co", "Co", "Co", "Co", "Co", "Co", "Co", "Co", "Co", "Co", "Co", "Co", "Co", "Co", "Co", "Co", "Co", "Co", "Co", "Co", "Co", "Co", "Co", "Co", "Co", "Co", "Co", "Co", "Co", "Co", "Co", "Co", "Co", "Co", "Co", "Co", "Co", "Co", "Co", "Co"], "cell": [[6.178, 2.140122, 0.0], [1.2356, 6.420366, 0.0], [1.2356, -3.56687, 24.167073]], "positions": [[3.116106, 3.238471, 21.165574], [8.108448, 4.735614, 19.203439], [3.111931, -1.064693, 21.134451], [1.84836, -1.739287, 19.160955], [4.30445, 1.084557, 21.165574], [3.071189, 0.335413, 19.160955], [5.575623, 3.190651, 21.165574], [4.33206, 2.50456, 19.203136], [5.56766, -1.06231, 21.163942], [5.611615, 4.53895, 19.203439], [6.793462, 1.065604, 21.134451], [5.454116, 0.379236, 19.203439], [8.033188, 3.232523, 21.134451], [6.841031, 2.497186, 19.160955], [0.620941, 0.376146, 0.968188], [8.04302, 4.63981, 23.176703], [1.850057, 2.500655, 0.967751], [1.856252, -1.770446, 23.180633], [3.088479, 4.635087, 0.968188], [3.094227, 0.357827, 23.180633], [4.344359, 6.782688, 0.968188], [4.33206, 2.50456, 23.195892], [4.33206, 2.50456, 0.947412], [4.325761, -1.776853, 23.176703], [5.569679, 4.655989, 0.967751], [5.569797, 0.370476, 23.176703], [6.812043, 6.777401, 0.967751], [6.810101, 2.505931, 23.180633], [0.649623, 0.27836, 4.940855], [5.575478, 1.759419, 2.951223], [1.767625, 2.475313, 5.073582], [0.620702, 1.790178, 3.039451], [3.158826, 4.708819, 4.940855], [1.864012, 3.927864, 3.039451], [3.009732, 0.386379, 4.940855], [3.09646, 6.07143, 2.947042], [4.33206, 2.50456, 5.047343], [3.065041, 1.800298, 2.951223], [5.588949, 4.740048, 5.073582], [4.355661, 3.953962, 2.951223], [6.875206, 6.718683, 5.073582], [5.569066, 6.075881, 3.039451], [1.359794, -1.678035, 15.12247], [6.20798, 0.234584, 17.08423], [4.872394, 3.840593, 15.151633], [3.461992, 3.588742, 17.126035], [7.13836, 2.889671, 15.12247], [5.706023, 2.715969, 17.126035], [3.262425, -0.118323, 15.12247], [1.86086, -0.348936, 17.084451], [6.80326, 5.358056, 15.12525], [4.124356, -1.156224, 17.08423], [2.904854, 2.304485, 15.151633], [7.606244, 4.155074, 17.08423], [5.218932, 1.3686, 15.151633], [3.828165, 1.208968, 17.126035], [2.566255, 4.748135, 11.151097], [6.099073, 0.266275, 13.111835], [4.859927, 3.829308, 11.159183], [3.449509, 3.620746, 13.103066], [7.157955, 2.912002, 11.151097], [5.739982, 2.710778, 13.103066], [3.271969, -0.146459, 11.151097], [1.86086, -0.348936, 13.094774], [6.80326, 5.358056, 11.169393], [5.386965, 5.153981, 13.111835], [2.920862, 2.299332, 11.159183], [1.510142, 2.093423, 13.111835], [5.215391, 1.385039, 11.159183], [3.80669, 1.182155, 13.103066], [2.484038, 4.757405, 7.131495], [7.320448, 6.680301, 9.132716], [4.847074, 3.837556, 7.203453], [3.442184, 3.64318, 9.124091], [1.029092, 0.838448, 7.131495], [5.763073, 2.705904, 9.124091], [4.540649, 6.198069, 7.131495], [1.86086, -0.348936, 9.105976], [6.80326, 5.358056, 7.161372], [5.399566, 5.144829, 9.132716], [2.920143, 2.284077, 7.203453], [1.511765, 2.108913, 9.132716], [5.228962, 1.392046, 7.203453], [3.790924, 1.164594, 9.124091]]}, "relaxed_by_dft_angstrom": {"symbols": ["Co", "Co", "Co", "Co", "Co", "Co", "Co", "Co", "Co", "Co", "Co", "Co", "Co", "Co", "Co", "Co", "Co", "Co", "Co", "Co", "Co", "Co", "Co", "Co", "Co", "Co", "Co", "Co", "Co", "Co", "Co", "Co", "Co", "Co", "Co", "Co", "Au", "Co", "Co", "Co", "Co", "Co", "Co", "Co", "Co", "Co", "Co", "Co", "Co", "Co", "Co", "Co", "Co", "Co", "Co", "Co", "Co", "Co", "Co", "Co", "Co", "Co", "Co", "Co", "Co", "Co", "Co", "Co", "Co", "Co", "Co", "Co", "Co", "Co", "Co", "Co", "Co", "Co", "Co", "Co", "Co", "Co", "Co", "Co"], "cell": [[6.178, 2.140122, 0.0], [1.2356, 6.420366, 0.0], [1.2356, -3.56687, 24.167073]], "positions": [[3.116312, 3.238196, 21.176098], [8.10899, 4.739261, 19.205153], [3.111906, -1.063947, 21.13949], [1.848533, -1.738191, 19.16198], [4.304586, 1.084872, 21.176098], [3.070153, 0.335016, 19.16198], [5.575282, 3.19061, 21.176098], [4.33206, 2.50456, 19.204262], [5.56766, -1.06231, 21.176418], [5.614503, 4.536657, 19.205153], [6.794119, 1.065253, 21.13949], [5.450686, 0.377883, 19.205153], [8.032554, 3.232129, 21.13949], [6.841893, 2.496488, 19.16198], [0.617738, 0.377642, 0.987098], [8.044013, 4.638385, 23.173776], [1.853019, 2.501993, 0.980163], [1.857278, -1.769552, 23.175495], [3.088785, 4.631565, 0.987098], [3.09294, 0.35827, 23.175495], [4.347256, 6.784715, 0.987098], [4.33206, 2.50456, 23.198985], [4.33206, 2.50456, 0.943649], [4.32403, -1.776998, 23.173776], [5.569358, 4.652756, 0.980163], [5.570537, 0.372048, 23.173776], [6.809403, 6.779296, 0.980163], [6.810361, 2.504595, 23.175495], [0.646791, 0.269334, 4.941249], [5.571923, 1.758757, 2.950107], [1.768895, 2.484421, 5.066578], [0.624156, 1.793889, 3.024232], [3.168056, 4.71088, 4.941249], [1.85907, 3.928999, 3.024232], [3.003333, 0.393343, 4.941249], [3.09646, 6.07143, 2.947395], [4.33206, 2.50456, 5.065906], [3.066245, 1.803708, 2.950107], [5.596202, 4.734395, 5.066578], [4.358012, 3.951213, 2.950107], [6.866683, 6.715229, 5.066578], [5.570554, 6.071034, 3.024232], [1.35933, -1.678658, 15.120996], [6.20921, 0.23402, 17.086737], [4.871711, 3.840397, 15.150687], [3.462387, 3.588152, 17.128977], [7.138052, 2.890384, 15.120996], [5.705315, 2.715922, 17.128977], [3.263198, -0.118414, 15.120996], [1.86086, -0.348936, 17.087069], [6.80326, 5.358056, 15.12664], [4.12423, -1.154877, 17.086737], [2.905365, 2.303993, 15.150687], [7.60514, 4.154292, 17.086737], [5.219103, 1.369289, 15.150687], [3.828478, 1.209605, 17.128977], [2.567985, 4.74933, 11.149508], [6.09976, 0.266376, 13.114225], [4.860792, 3.826733, 11.15016], [3.449803, 3.621011, 13.103814], [7.158126, 2.909909, 11.149508], [5.740064, 2.710391, 13.103814], [3.27007, -0.14556, 11.149508], [1.86086, -0.348936, 13.100931], [6.80326, 5.358056, 11.16707], [5.386534, 5.154525, 13.114225], [2.922658, 2.301369, 11.15016], [1.509886, 2.092778, 13.114225], [5.212729, 1.385577, 11.15016], [3.806313, 1.182277, 13.103814], [2.477759, 4.749636, 7.119058], [7.328114, 6.677807, 9.139342], [4.839047, 3.83972, 7.193642], [3.439852, 3.640313, 9.119436], [1.025503, 0.847771, 7.119058], [5.761755, 2.709357, 9.119436], [4.550517, 6.196516, 7.119058], [1.86086, -0.348936, 9.079768], [6.80326, 5.358056, 7.166226], [5.397895, 5.152717, 9.139342], [2.922284, 2.276043, 7.193642], [1.505771, 2.103521, 9.139342], [5.234849, 1.397916, 7.193642], [3.794573, 1.164008, 9.119436]]}}], "run_times": ["r²SCAN lattice constants in the DFT code (2 atoms): 114 s on 16 vCPUs (AMD EPYC).", "r²SCAN equation of state in the DFT code (2 atoms): 35 s on 16 vCPUs (AMD EPYC).", "vibrations with the learned potential PET-OMat (96 atoms): 72 s on 16 vCPUs (AMD EPYC).", "search for sites, and vibrations, with the learned potential PET-OMat, 4 runs (80 to 96 atoms): 61 to 219 s each on 16 vCPUs (AMD EPYC, Intel Xeon).", "r²SCAN relaxation, 13 runs (80 to 96 atoms): 153 to 4,244 s each on 60 vCPUs (AMD EPYC, Intel Xeon).", "search for the boundary's structure with the learned potential PET-OMat, 3 runs (80 to 96 atoms): 78 to 117 s each on 16 vCPUs (Intel Xeon).", "r²SCAN relaxation (84 atoms): 2,105 s on 16 vCPUs (Intel Xeon)."]}